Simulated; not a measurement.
{"series": "Quadrupole couplings: added H atoms in amorphous In–Zn oxide (In:Zn = 5:1)", "what_changes": "the site", "about": "These values are gathered from the members' own records, and the series may have further members that aren't given here. A pair of members is compared in the methods that have both. The methods disagree on it if two put it in opposite orders, each by more than any stated margin, and it's otherwise too close to tell if one is within that margin. Signs are counted likewise. A percentage is null where the mean size is within the margin. Agreement between methods doesn't show that they're right.", "quantities": [{"quantity": "the size of ²H's C_Q at an H on metal at charge −1, in MHz", "methods_and_checks": ["Plane-wave PAW DFT in VASP 6.6.1, with the potentials In_d, Ga_d_GW, Zn, O and H, at 450 eV, in a periodic amorphous cell of about 72 metal atoms, made self-consistent at the one k-point (¼, ¼, ¼). Each run begins with a rough one in PBEsol, which in a charged cell gives a BRMIX warning, as it starts from neutral atoms. Every run is a single point at a structure that r²SCAN relaxed in our DFT code, in a cell that a learned potential had quenched. A defect's structure is a minimum from a search about one site. It needn't be the lowest there, nor its charge the stable one. The cell has one defect for about 100 O, and a uniform background cancels any charge. Its O are matched to the perfect film's by the least movement, which also names any vacant site, and a distance from the defect is from the nearest of that site and its H. r²SCAN and LAK are meta-GGAs, and HSE06 is a screened hybrid. A quadrupole coupling, as NMR sees it, is C_Q = eQV_zz/h, where V_zz is the largest principal value in size of the electric field gradient at the nucleus, with the atoms at rest and no spin. η is that tensor's asymmetry, from 0 to 1, and near 1 the sign of C_Q means little. Q is 2.85783 for ²H, −25.58 for ¹⁷O, 772 for ¹¹⁵In, 107 for ⁷¹Ga and 122 for ⁶⁷Zn, in mb (Pyykkö, Mol. Phys. 116, 1328, 2018), the last good to 8%. The cores are frozen, so their polarisation is left out. The atoms described are any H, any hydroxyl's O, the nearest metal to any H on metal and, where electrons are trapped, the nearby metal or pair of metals whose spheres gain most s electrons in r²SCAN. Beside an H, those must also match the metals that hold the electrons in our DFT code. If that leaves no O or no metal, the most changed one is added, which is that within 4 Å whose 1s level the defect moves most, up or down. In, Ga and Zn count as bonded to O within 2.65, 2.35 and 2.5 Å, and to H within 2.45, 2.2 and 2.25, and H to O within 1.3. Against PySCF's r²SCAN with all electrons in 11 small molecules, the gradients at In, Ga and Zn were on average 10 to 12% too small with the usual potentials, and 2 to 4% with semicore ones, which free the next s and p shells. With either they were about 4% too small at O, and 3% too large at H. In four cells of amorphous InGaZnO₄, semicore potentials raised In's by 10%, Ga's by 9% and Zn's by 4%. No value here is corrected for that. In five defects' cells with the usual potentials, a cutoff of 600 eV or four k-points moved an element's in r²SCAN by under 1% on average. No larger cell was tried, and no second code has repeated a film. Against seven measured couplings of Zn, Ga and O in crystalline oxides and hydroxides, r²SCAN's median miss was 20%, which misses our bar of 15%, LAK's 20% and HSE06's 18%. r²SCAN's were 20 to 26% too small at three Ga, 43% at the one Zn, and up to 17% too large at three O. With semicore potentials, which we tried afterwards, its median miss was 18%. We found none at In or H, or in a film."], "members": [{"note": "Its form is of a sort that usually isn't the lowest at this charge.", "r²SCAN": 0.044, "LAK": 0.046, "HSE06": 0.045}, {"note": "Its form leaves a lasting rearrangement of the film. Its form is of a sort that usually isn't the lowest at this charge.", "r²SCAN": 0.049, "LAK": 0.051, "HSE06": 0.05}, {"note": "Its form is of a sort that usually isn't the lowest at this charge.", "r²SCAN": 0.051, "LAK": 0.052, "HSE06": 0.053}, {"note": "Its form leaves a lasting rearrangement of the film. Its form is of a sort that usually isn't the lowest at this charge.", "r²SCAN": 0.071, "LAK": 0.074, "HSE06": 0.074}, {"note": "Its form lies over another that a wider search found at its site. Its form is of a sort that usually isn't the lowest at this charge."}, {"note": "Its form is of a sort that usually isn't the lowest at this charge.", "r²SCAN": 0.04, "LAK": 0.041, "HSE06": 0.04}, {"note": "Its form leaves a lasting rearrangement of the film. Its form is of a sort that usually isn't the lowest at this charge.", "r²SCAN": 0.042, "LAK": 0.044, "HSE06": 0.043}, {"note": "Its form lies over another that a wider search found at its site. Its form is of a sort that usually isn't the lowest at this charge.", "r²SCAN": 0.027, "LAK": 0.028, "HSE06": 0.027}, {"note": "Its form leaves a lasting rearrangement of the film. Its form is of a sort that usually isn't the lowest at this charge.", "r²SCAN": 0.028, "LAK": 0.029, "HSE06": 0.03}, {"note": "Its form is of a sort that usually isn't the lowest at this charge.", "r²SCAN": 0.065, "LAK": 0.067, "HSE06": 0.066}, {"note": "Its form is of a sort that usually isn't the lowest at this charge."}, {"note": "Its form leaves a lasting rearrangement of the film. Its form lies over another that a wider search found at its site. Its form is of a sort that usually isn't the lowest at this charge.", "r²SCAN": 0.072, "LAK": 0.075, "HSE06": 0.073}, {"note": "Its form is of a sort that usually isn't the lowest at this charge. Its form relaxes to another structure in HSE06.", "r²SCAN": 0.043, "LAK": 0.045, "HSE06": 0.044}, {"note": "Its form is of a sort that usually isn't the lowest at this charge.", "r²SCAN": 0.086, "LAK": 0.089, "HSE06": 0.088}, {"note": "Its form leaves a lasting rearrangement of the film. Its form is of a sort that usually isn't the lowest at this charge.", "r²SCAN": 0.046}, {"note": "Its form leaves a lasting rearrangement of the film. Its form is of a sort that usually isn't the lowest at this charge.", "r²SCAN": 0.056, "LAK": 0.058, "HSE06": 0.058}, {"note": "Its form is of a sort that usually isn't the lowest at this charge.", "r²SCAN": 0.057, "LAK": 0.059, "HSE06": 0.058}, {"note": "Its form is of a sort that usually isn't the lowest at this charge. Its form relaxes to another structure in HSE06.", "r²SCAN": 0.067, "LAK": 0.07, "HSE06": 0.069}, {"note": "Its form is of a sort that usually isn't the lowest at this charge.", "LAK": 0.049, "HSE06": 0.05}, {"note": "Its form is of a sort that usually isn't the lowest at this charge.", "r²SCAN": 0.036, "LAK": 0.038, "HSE06": 0.038}, {"note": "Its form is of a sort that usually isn't the lowest at this charge.", "LAK": 0.035}, {"note": "Its form leaves a lasting rearrangement of the film. Its form is of a sort that usually isn't the lowest at this charge.", "r²SCAN": 0.044, "LAK": 0.046, "HSE06": 0.045}, {"note": "Its form leaves a lasting rearrangement of the film. Its form is of a sort that usually isn't the lowest at this charge.", "r²SCAN": 0.052, "LAK": 0.054, "HSE06": 0.053}, {"note": "Its form is of a sort that usually isn't the lowest at this charge.", "r²SCAN": 0.039, "LAK": 0.04, "HSE06": 0.04}, {"note": "Its form is of a sort that usually isn't the lowest at this charge.", "r²SCAN": 0.067, "LAK": 0.069, "HSE06": 0.068}, {"note": "Its form is of a sort that usually isn't the lowest at this charge.", "r²SCAN": 0.045, "LAK": 0.046}, {"note": "Its form is of a sort that usually isn't the lowest at this charge.", "r²SCAN": 0.099, "LAK": 0.102, "HSE06": 0.101}, {"note": "Its form is of a sort that usually isn't the lowest at this charge.", "r²SCAN": 0.073, "LAK": 0.075, "HSE06": 0.075}, {"note": "Its form leaves a lasting rearrangement of the film. Its form is of a sort that usually isn't the lowest at this charge.", "r²SCAN": 0.059, "LAK": 0.061, "HSE06": 0.061}, {"note": "Its form leaves a lasting rearrangement of the film. Its form is of a sort that usually isn't the lowest at this charge.", "r²SCAN": 0.057, "LAK": 0.059, "HSE06": 0.059}]}, {"quantity": "the size of ²H's C_Q at a hydroxyl's H at charge +1, in MHz", "methods_and_checks": ["Plane-wave PAW DFT in VASP 6.6.1, with the potentials In_d, Ga_d_GW, Zn, O and H, at 450 eV, in a periodic amorphous cell of about 72 metal atoms, made self-consistent at the one k-point (¼, ¼, ¼). Each run begins with a rough one in PBEsol, which in a charged cell gives a BRMIX warning, as it starts from neutral atoms. Every run is a single point at a structure that r²SCAN relaxed in our DFT code, in a cell that a learned potential had quenched. A defect's structure is a minimum from a search about one site. It needn't be the lowest there, nor its charge the stable one. The cell has one defect for about 100 O, and a uniform background cancels any charge. Its O are matched to the perfect film's by the least movement, which also names any vacant site, and a distance from the defect is from the nearest of that site and its H. r²SCAN and LAK are meta-GGAs, and HSE06 is a screened hybrid. A quadrupole coupling, as NMR sees it, is C_Q = eQV_zz/h, where V_zz is the largest principal value in size of the electric field gradient at the nucleus, with the atoms at rest and no spin. η is that tensor's asymmetry, from 0 to 1, and near 1 the sign of C_Q means little. Q is 2.85783 for ²H, −25.58 for ¹⁷O, 772 for ¹¹⁵In, 107 for ⁷¹Ga and 122 for ⁶⁷Zn, in mb (Pyykkö, Mol. Phys. 116, 1328, 2018), the last good to 8%. The cores are frozen, so their polarisation is left out. The atoms described are any H, any hydroxyl's O, the nearest metal to any H on metal and, where electrons are trapped, the nearby metal or pair of metals whose spheres gain most s electrons in r²SCAN. Beside an H, those must also match the metals that hold the electrons in our DFT code. If that leaves no O or no metal, the most changed one is added, which is that within 4 Å whose 1s level the defect moves most, up or down. In, Ga and Zn count as bonded to O within 2.65, 2.35 and 2.5 Å, and to H within 2.45, 2.2 and 2.25, and H to O within 1.3. Against PySCF's r²SCAN with all electrons in 11 small molecules, the gradients at In, Ga and Zn were on average 10 to 12% too small with the usual potentials, and 2 to 4% with semicore ones, which free the next s and p shells. With either they were about 4% too small at O, and 3% too large at H. In four cells of amorphous InGaZnO₄, semicore potentials raised In's by 10%, Ga's by 9% and Zn's by 4%. No value here is corrected for that. In five defects' cells with the usual potentials, a cutoff of 600 eV or four k-points moved an element's in r²SCAN by under 1% on average. No larger cell was tried, and no second code has repeated a film. Against seven measured couplings of Zn, Ga and O in crystalline oxides and hydroxides, r²SCAN's median miss was 20%, which misses our bar of 15%, LAK's 20% and HSE06's 18%. r²SCAN's were 20 to 26% too small at three Ga, 43% at the one Zn, and up to 17% too large at three O. With semicore potentials, which we tried afterwards, its median miss was 18%. We found none at In or H, or in a film."], "members": [{"r²SCAN": 0.225, "LAK": 0.223, "HSE06": 0.226}, {"r²SCAN": 0.191, "LAK": 0.189, "HSE06": 0.191}, {"r²SCAN": 0.205, "LAK": 0.203, "HSE06": 0.206}, {"note": "Its form lies over another that a wider search found at its site.", "r²SCAN": 0.247, "LAK": 0.246, "HSE06": 0.249}, {"r²SCAN": 0.176, "LAK": 0.172, "HSE06": 0.176}, {"note": "Its form lies over another that a wider search found at its site.", "LAK": 0.263, "HSE06": 0.266}, {"r²SCAN": 0.19, "LAK": 0.188, "HSE06": 0.19}, {"r²SCAN": 0.308, "LAK": 0.309, "HSE06": 0.309}, {"r²SCAN": 0.214, "LAK": 0.212, "HSE06": 0.214}, {"note": "Its form leaves a lasting rearrangement of the film. Its form lies over another that a wider search found at its site.", "r²SCAN": 0.291, "LAK": 0.292, "HSE06": 0.292}, {"r²SCAN": 0.211, "LAK": 0.209, "HSE06": 0.212}, {"r²SCAN": 0.295, "LAK": 0.296, "HSE06": 0.297}, {"r²SCAN": 0.188, "LAK": 0.185, "HSE06": 0.188}, {"r²SCAN": 0.237, "LAK": 0.235, "HSE06": 0.239}, {"r²SCAN": 0.247, "LAK": 0.246, "HSE06": 0.249}, {"note": "Its form leaves a lasting rearrangement of the film.", "r²SCAN": 0.149, "LAK": 0.145, "HSE06": 0.149}, {"r²SCAN": 0.289, "LAK": 0.288, "HSE06": 0.291}, {"r²SCAN": 0.299, "LAK": 0.299, "HSE06": 0.301}, {"r²SCAN": 0.177, "LAK": 0.173, "HSE06": 0.177}, {"r²SCAN": 0.244, "LAK": 0.243, "HSE06": 0.245}, {"r²SCAN": 0.171, "LAK": 0.168, "HSE06": 0.172}, {"r²SCAN": 0.228, "LAK": 0.227, "HSE06": 0.229}, {"r²SCAN": 0.241, "LAK": 0.239, "HSE06": 0.242}, {"HSE06": 0.267}, {"r²SCAN": 0.227, "LAK": 0.226, "HSE06": 0.228}, {"r²SCAN": 0.291, "LAK": 0.292, "HSE06": 0.294}, {"r²SCAN": 0.214, "LAK": 0.212, "HSE06": 0.214}, {"r²SCAN": 0.139, "LAK": 0.134, "HSE06": 0.138}]}, {"quantity": "the size of ²H's C_Q at a hydroxyl's H at charge −1 (with two electrons trapped on metals), in MHz", "methods_and_checks": ["Plane-wave PAW DFT in VASP 6.6.1, with the potentials In_d, Ga_d_GW, Zn, O and H, at 450 eV, in a periodic amorphous cell of about 72 metal atoms, made self-consistent at the one k-point (¼, ¼, ¼). Each run begins with a rough one in PBEsol, which in a charged cell gives a BRMIX warning, as it starts from neutral atoms. Every run is a single point at a structure that r²SCAN relaxed in our DFT code, in a cell that a learned potential had quenched. A defect's structure is a minimum from a search about one site. It needn't be the lowest there, nor its charge the stable one. The cell has one defect for about 100 O, and a uniform background cancels any charge. Its O are matched to the perfect film's by the least movement, which also names any vacant site, and a distance from the defect is from the nearest of that site and its H. r²SCAN and LAK are meta-GGAs, and HSE06 is a screened hybrid. A quadrupole coupling, as NMR sees it, is C_Q = eQV_zz/h, where V_zz is the largest principal value in size of the electric field gradient at the nucleus, with the atoms at rest and no spin. η is that tensor's asymmetry, from 0 to 1, and near 1 the sign of C_Q means little. Q is 2.85783 for ²H, −25.58 for ¹⁷O, 772 for ¹¹⁵In, 107 for ⁷¹Ga and 122 for ⁶⁷Zn, in mb (Pyykkö, Mol. Phys. 116, 1328, 2018), the last good to 8%. The cores are frozen, so their polarisation is left out. The atoms described are any H, any hydroxyl's O, the nearest metal to any H on metal and, where electrons are trapped, the nearby metal or pair of metals whose spheres gain most s electrons in r²SCAN. Beside an H, those must also match the metals that hold the electrons in our DFT code. If that leaves no O or no metal, the most changed one is added, which is that within 4 Å whose 1s level the defect moves most, up or down. In, Ga and Zn count as bonded to O within 2.65, 2.35 and 2.5 Å, and to H within 2.45, 2.2 and 2.25, and H to O within 1.3. Against PySCF's r²SCAN with all electrons in 11 small molecules, the gradients at In, Ga and Zn were on average 10 to 12% too small with the usual potentials, and 2 to 4% with semicore ones, which free the next s and p shells. With either they were about 4% too small at O, and 3% too large at H. In four cells of amorphous InGaZnO₄, semicore potentials raised In's by 10%, Ga's by 9% and Zn's by 4%. No value here is corrected for that. In five defects' cells with the usual potentials, a cutoff of 600 eV or four k-points moved an element's in r²SCAN by under 1% on average. No larger cell was tried, and no second code has repeated a film. Against seven measured couplings of Zn, Ga and O in crystalline oxides and hydroxides, r²SCAN's median miss was 20%, which misses our bar of 15%, LAK's 20% and HSE06's 18%. r²SCAN's were 20 to 26% too small at three Ga, 43% at the one Zn, and up to 17% too large at three O. With semicore potentials, which we tried afterwards, its median miss was 18%. We found none at In or H, or in a film."], "members": [{"note": "Its form is shallow in r²SCAN, and may ionise in a larger cell. Its form leaves a lasting rearrangement of the film. Its form is of a sort that in HSE06 is almost never as stable as charge +1, except in Ga-rich films with no In.", "r²SCAN": 0.157, "LAK": 0.151, "HSE06": 0.157}, {"note": "Its form is shallow in r²SCAN, and may ionise in a larger cell. Its form leaves a lasting rearrangement of the film. Its form is of a sort that in HSE06 is almost never as stable as charge +1, except in Ga-rich films with no In.", "r²SCAN": 0.177, "LAK": 0.174, "HSE06": 0.178}, {"note": "Its form is shallow in r²SCAN, and may ionise in a larger cell. Its form leaves a lasting rearrangement of the film. Its form is of a sort that in HSE06 is almost never as stable as charge +1, except in Ga-rich films with no In.", "r²SCAN": 0.168, "LAK": 0.165, "HSE06": 0.168}, {"note": "Its form is shallow in r²SCAN, and may ionise in a larger cell. Its form lies over another that a wider search found at its site. Its form is of a sort that in HSE06 is almost never as stable as charge +1, except in Ga-rich films with no In.", "r²SCAN": 0.217, "LAK": 0.215, "HSE06": 0.219}, {"note": "Its form is shallow in r²SCAN, and may ionise in a larger cell. Its form leaves a lasting rearrangement of the film. Its form is of a sort that in HSE06 is almost never as stable as charge +1, except in Ga-rich films with no In.", "r²SCAN": 0.19, "LAK": 0.188, "HSE06": 0.19}, {"note": "Its form is shallow in r²SCAN, and may ionise in a larger cell. Its form is of a sort that in HSE06 is almost never as stable as charge +1, except in Ga-rich films with no In.", "r²SCAN": 0.269, "LAK": 0.269, "HSE06": 0.272}, {"note": "Its form leaves a lasting rearrangement of the film. Its form is of a sort that in HSE06 is almost never as stable as charge +1, except in Ga-rich films with no In.", "r²SCAN": 0.112, "LAK": 0.106, "HSE06": 0.11}, {"note": "Its form is shallow in r²SCAN, and may ionise in a larger cell. Its form leaves a lasting rearrangement of the film. Its form is of a sort that in HSE06 is almost never as stable as charge +1, except in Ga-rich films with no In.", "r²SCAN": 0.281, "LAK": 0.28, "HSE06": 0.282}, {"note": "Its form is shallow in r²SCAN, and may ionise in a larger cell. Its form leaves a lasting rearrangement of the film. Its form is of a sort that in HSE06 is almost never as stable as charge +1, except in Ga-rich films with no In. Its form relaxes to another structure in HSE06.", "r²SCAN": 0.277, "LAK": 0.276, "HSE06": 0.279}, {"note": "Its form is shallow in r²SCAN, and may ionise in a larger cell. Its form is of a sort that in HSE06 is almost never as stable as charge +1, except in Ga-rich films with no In.", "r²SCAN": 0.283, "LAK": 0.284, "HSE06": 0.285}, {"note": "Its form is shallow in r²SCAN, and may ionise in a larger cell. Its form leaves a lasting rearrangement of the film. Its form is of a sort that in HSE06 is almost never as stable as charge +1, except in Ga-rich films with no In. Its form relaxes to another structure in HSE06.", "r²SCAN": 0.17, "LAK": 0.166, "HSE06": 0.171}, {"note": "Its form leaves a lasting rearrangement of the film. Its form lies over another that a wider search found at its site. Its form is of a sort that in HSE06 is almost never as stable as charge +1, except in Ga-rich films with no In.", "r²SCAN": 0.26, "LAK": 0.26, "HSE06": 0.261}, {"note": "Its form is shallow in r²SCAN, and may ionise in a larger cell. Its form leaves a lasting rearrangement of the film. Its form is of a sort that in HSE06 is almost never as stable as charge +1, except in Ga-rich films with no In. Its form relaxes to another structure in HSE06.", "r²SCAN": 0.186, "LAK": 0.184, "HSE06": 0.186}, {"note": "Its form is shallow in r²SCAN, and may ionise in a larger cell. Its form leaves a lasting rearrangement of the film. Its form is of a sort that in HSE06 is almost never as stable as charge +1, except in Ga-rich films with no In.", "r²SCAN": 0.207, "LAK": 0.206, "HSE06": 0.208}, {"note": "Its form is shallow in r²SCAN, and may ionise in a larger cell. Its form leaves a lasting rearrangement of the film. Its form is of a sort that in HSE06 is almost never as stable as charge +1, except in Ga-rich films with no In.", "r²SCAN": 0.278, "LAK": 0.278, "HSE06": 0.28}, {"note": "Its form is shallow in r²SCAN, and may ionise in a larger cell. Its form is of a sort that in HSE06 is almost never as stable as charge +1, except in Ga-rich films with no In.", "r²SCAN": 0.21, "LAK": 0.209, "HSE06": 0.212}, {"note": "Its form is shallow in r²SCAN, and may ionise in a larger cell. Its form leaves a lasting rearrangement of the film. Its form is of a sort that in HSE06 is almost never as stable as charge +1, except in Ga-rich films with no In.", "r²SCAN": 0.188, "LAK": 0.185, "HSE06": 0.188}, {"note": "Its form is shallow in r²SCAN, and may ionise in a larger cell. Its form leaves a lasting rearrangement of the film. Its form is of a sort that in HSE06 is almost never as stable as charge +1, except in Ga-rich films with no In."}, {"note": "Its form is shallow in r²SCAN, and may ionise in a larger cell. Its form is of a sort that in HSE06 is almost never as stable as charge +1, except in Ga-rich films with no In.", "r²SCAN": 0.184, "LAK": 0.181, "HSE06": 0.184}, {"note": "Its form is shallow in r²SCAN, and may ionise in a larger cell. Its form leaves a lasting rearrangement of the film. Its form is of a sort that in HSE06 is almost never as stable as charge +1, except in Ga-rich films with no In.", "r²SCAN": 0.202, "LAK": 0.199, "HSE06": 0.202}, {"note": "Its form is shallow in r²SCAN, and may ionise in a larger cell. Its form leaves a lasting rearrangement of the film. Its form is of a sort that in HSE06 is almost never as stable as charge +1, except in Ga-rich films with no In. Its form relaxes to another structure in HSE06.", "r²SCAN": 0.279, "LAK": 0.279, "HSE06": 0.28}, {"note": "Its form leaves a lasting rearrangement of the film. Its form lies over another that a wider search found at its site. Its form is of a sort that in HSE06 is almost never as stable as charge +1, except in Ga-rich films with no In.", "r²SCAN": 0.187, "LAK": 0.183, "HSE06": 0.187}, {"note": "Its form is shallow in r²SCAN, and may ionise in a larger cell. Its form is of a sort that in HSE06 is almost never as stable as charge +1, except in Ga-rich films with no In.", "r²SCAN": 0.239, "LAK": 0.238, "HSE06": 0.241}, {"note": "Its form is shallow in r²SCAN, and may ionise in a larger cell. Its form leaves a lasting rearrangement of the film. Its form is of a sort that in HSE06 is almost never as stable as charge +1, except in Ga-rich films with no In.", "r²SCAN": 0.166, "LAK": 0.163, "HSE06": 0.166}, {"note": "Its form leaves a lasting rearrangement of the film. Its form is of a sort that in HSE06 is almost never as stable as charge +1, except in Ga-rich films with no In.", "r²SCAN": 0.104, "LAK": 0.096, "HSE06": 0.103}, {"note": "Its form is shallow in r²SCAN, and may ionise in a larger cell. Its form is of a sort that in HSE06 is almost never as stable as charge +1, except in Ga-rich films with no In.", "r²SCAN": 0.283, "LAK": 0.283, "HSE06": 0.284}, {"note": "Its form is shallow in r²SCAN, and may ionise in a larger cell. Its form is of a sort that in HSE06 is almost never as stable as charge +1, except in Ga-rich films with no In.", "r²SCAN": 0.236, "LAK": 0.234, "HSE06": 0.238}, {"note": "Its form is shallow in r²SCAN, and may ionise in a larger cell. Its form leaves a lasting rearrangement of the film. Its form is of a sort that in HSE06 is almost never as stable as charge +1, except in Ga-rich films with no In.", "r²SCAN": 0.175, "LAK": 0.171, "HSE06": 0.174}, {"note": "Its form is shallow in r²SCAN, and may ionise in a larger cell. Its form leaves a lasting rearrangement of the film. Its form is of a sort that in HSE06 is almost never as stable as charge +1, except in Ga-rich films with no In."}]}, {"quantity": "the size of ¹¹⁵In's C_Q at a metal with a share of the trapped electrons at charge −1 (with two electrons trapped on metals), in MHz", "methods_and_checks": ["Plane-wave PAW DFT in VASP 6.6.1, with the potentials In_d, Ga_d_GW, Zn, O and H, at 450 eV, in a periodic amorphous cell of about 72 metal atoms, made self-consistent at the one k-point (¼, ¼, ¼). Each run begins with a rough one in PBEsol, which in a charged cell gives a BRMIX warning, as it starts from neutral atoms. Every run is a single point at a structure that r²SCAN relaxed in our DFT code, in a cell that a learned potential had quenched. A defect's structure is a minimum from a search about one site. It needn't be the lowest there, nor its charge the stable one. The cell has one defect for about 100 O, and a uniform background cancels any charge. Its O are matched to the perfect film's by the least movement, which also names any vacant site, and a distance from the defect is from the nearest of that site and its H. r²SCAN and LAK are meta-GGAs, and HSE06 is a screened hybrid. A quadrupole coupling, as NMR sees it, is C_Q = eQV_zz/h, where V_zz is the largest principal value in size of the electric field gradient at the nucleus, with the atoms at rest and no spin. η is that tensor's asymmetry, from 0 to 1, and near 1 the sign of C_Q means little. Q is 2.85783 for ²H, −25.58 for ¹⁷O, 772 for ¹¹⁵In, 107 for ⁷¹Ga and 122 for ⁶⁷Zn, in mb (Pyykkö, Mol. Phys. 116, 1328, 2018), the last good to 8%. The cores are frozen, so their polarisation is left out. The atoms described are any H, any hydroxyl's O, the nearest metal to any H on metal and, where electrons are trapped, the nearby metal or pair of metals whose spheres gain most s electrons in r²SCAN. Beside an H, those must also match the metals that hold the electrons in our DFT code. If that leaves no O or no metal, the most changed one is added, which is that within 4 Å whose 1s level the defect moves most, up or down. In, Ga and Zn count as bonded to O within 2.65, 2.35 and 2.5 Å, and to H within 2.45, 2.2 and 2.25, and H to O within 1.3. Against PySCF's r²SCAN with all electrons in 11 small molecules, the gradients at In, Ga and Zn were on average 10 to 12% too small with the usual potentials, and 2 to 4% with semicore ones, which free the next s and p shells. With either they were about 4% too small at O, and 3% too large at H. In four cells of amorphous InGaZnO₄, semicore potentials raised In's by 10%, Ga's by 9% and Zn's by 4%. No value here is corrected for that. In five defects' cells with the usual potentials, a cutoff of 600 eV or four k-points moved an element's in r²SCAN by under 1% on average. No larger cell was tried, and no second code has repeated a film. Against seven measured couplings of Zn, Ga and O in crystalline oxides and hydroxides, r²SCAN's median miss was 20%, which misses our bar of 15%, LAK's 20% and HSE06's 18%. r²SCAN's were 20 to 26% too small at three Ga, 43% at the one Zn, and up to 17% too large at three O. With semicore potentials, which we tried afterwards, its median miss was 18%. We found none at In or H, or in a film."], "members": [{"member": "cell 1, site 108, In 14 (5 O)", "note": "Its form is shallow in r²SCAN, and may ionise in a larger cell. Its form leaves a lasting rearrangement of the film. Its form is of a sort that in HSE06 is almost never as stable as charge +1, except in Ga-rich films with no In.", "r²SCAN": 273.0, "LAK": 278.0, "HSE06": 292.0}, {"member": "cell 1, site 108, In 38 (5 O)", "note": "Its form is shallow in r²SCAN, and may ionise in a larger cell. Its form leaves a lasting rearrangement of the film. Its form is of a sort that in HSE06 is almost never as stable as charge +1, except in Ga-rich films with no In.", "r²SCAN": 307.0, "LAK": 326.0, "HSE06": 331.0}, {"member": "cell 1, site 137, In 22 (5 O)", "note": "Its form is shallow in r²SCAN, and may ionise in a larger cell. Its form leaves a lasting rearrangement of the film. Its form is of a sort that in HSE06 is almost never as stable as charge +1, except in Ga-rich films with no In.", "r²SCAN": 259.0, "LAK": 263.0, "HSE06": 276.0}, {"member": "cell 1, site 137, In 56 (3 O)", "note": "Its form is shallow in r²SCAN, and may ionise in a larger cell. Its form leaves a lasting rearrangement of the film. Its form is of a sort that in HSE06 is almost never as stable as charge +1, except in Ga-rich films with no In.", "r²SCAN": 410.0, "LAK": 422.0, "HSE06": 433.0}, {"member": "cell 1, site 140, In 13 (4 O)", "note": "Its form is shallow in r²SCAN, and may ionise in a larger cell. Its form leaves a lasting rearrangement of the film. Its form is of a sort that in HSE06 is almost never as stable as charge +1, except in Ga-rich films with no In.", "r²SCAN": 190.0, "LAK": 199.0, "HSE06": 208.0}, {"member": "cell 1, site 140, In 57 (5 O)", "note": "Its form is shallow in r²SCAN, and may ionise in a larger cell. Its form leaves a lasting rearrangement of the film. Its form is of a sort that in HSE06 is almost never as stable as charge +1, except in Ga-rich films with no In.", "r²SCAN": 109.0, "LAK": 122.0, "HSE06": 125.0}, {"member": "cell 1, site 151, In 16 (3 O)", "note": "Its form is shallow in r²SCAN, and may ionise in a larger cell. Its form lies over another that a wider search found at its site. Its form is of a sort that in HSE06 is almost never as stable as charge +1, except in Ga-rich films with no In.", "r²SCAN": 301.0, "LAK": 299.0, "HSE06": 316.0}, {"note": "Its form is shallow in r²SCAN, and may ionise in a larger cell. Its form leaves a lasting rearrangement of the film. Its form is of a sort that in HSE06 is almost never as stable as charge +1, except in Ga-rich films with no In.", "r²SCAN": 254.0, "LAK": 266.0, "HSE06": 277.0}, {"member": "cell 2, site 81, In 10 (5 O)", "note": "Its form is shallow in r²SCAN, and may ionise in a larger cell. Its form is of a sort that in HSE06 is almost never as stable as charge +1, except in Ga-rich films with no In.", "r²SCAN": 314.0, "LAK": 326.0, "HSE06": 337.0}, {"member": "cell 2, site 81, In 7 (4 O)", "note": "Its form is shallow in r²SCAN, and may ionise in a larger cell. Its form is of a sort that in HSE06 is almost never as stable as charge +1, except in Ga-rich films with no In.", "r²SCAN": 268.0, "LAK": 277.0, "HSE06": 287.0}, {"member": "cell 2, site 84, In 1 (4 O)", "note": "Its form leaves a lasting rearrangement of the film. Its form is of a sort that in HSE06 is almost never as stable as charge +1, except in Ga-rich films with no In.", "r²SCAN": 152.0, "LAK": 161.0, "HSE06": 163.0}, {"member": "cell 2, site 84, In 3 (5 O)", "note": "Its form leaves a lasting rearrangement of the film. Its form is of a sort that in HSE06 is almost never as stable as charge +1, except in Ga-rich films with no In.", "r²SCAN": 122.0, "LAK": 129.0, "HSE06": 134.0}, {"member": "cell 2, site 88, In 22 (3 O)", "note": "Its form is shallow in r²SCAN, and may ionise in a larger cell. Its form leaves a lasting rearrangement of the film. Its form is of a sort that in HSE06 is almost never as stable as charge +1, except in Ga-rich films with no In.", "LAK": 307.0}, {"member": "cell 3, site 108, In 20 (5 O)", "note": "Its form is shallow in r²SCAN, and may ionise in a larger cell. Its form leaves a lasting rearrangement of the film. Its form is of a sort that in HSE06 is almost never as stable as charge +1, except in Ga-rich films with no In. Its form relaxes to another structure in HSE06.", "r²SCAN": 258.0, "LAK": 271.0, "HSE06": 279.0}, {"member": "cell 3, site 108, In 23 (5 O)", "note": "Its form is shallow in r²SCAN, and may ionise in a larger cell. Its form leaves a lasting rearrangement of the film. Its form is of a sort that in HSE06 is almost never as stable as charge +1, except in Ga-rich films with no In. Its form relaxes to another structure in HSE06.", "r²SCAN": 215.0, "LAK": 222.0, "HSE06": 231.0}, {"note": "Its form is shallow in r²SCAN, and may ionise in a larger cell. Its form is of a sort that in HSE06 is almost never as stable as charge +1, except in Ga-rich films with no In.", "r²SCAN": 120.0, "LAK": 109.0, "HSE06": 121.0}, {"note": "Its form is shallow in r²SCAN, and may ionise in a larger cell. Its form is of a sort that in HSE06 is almost never as stable as charge +1, except in Ga-rich films with no In.", "r²SCAN": 122.0, "LAK": 116.0, "HSE06": 127.0}, {"member": "cell 3, site 164, In 28 (3 O)", "note": "Its form is shallow in r²SCAN, and may ionise in a larger cell. Its form leaves a lasting rearrangement of the film. Its form is of a sort that in HSE06 is almost never as stable as charge +1, except in Ga-rich films with no In. Its form relaxes to another structure in HSE06.", "r²SCAN": 402.0, "LAK": 414.0, "HSE06": 431.0}, {"member": "cell 3, site 94, In 0 (4 O)", "note": "Its form leaves a lasting rearrangement of the film. Its form lies over another that a wider search found at its site. Its form is of a sort that in HSE06 is almost never as stable as charge +1, except in Ga-rich films with no In.", "r²SCAN": 364.0, "LAK": 378.0, "HSE06": 386.0}, {"member": "cell 3, site 94, In 13 (5 O)", "note": "Its form leaves a lasting rearrangement of the film. Its form lies over another that a wider search found at its site. Its form is of a sort that in HSE06 is almost never as stable as charge +1, except in Ga-rich films with no In.", "r²SCAN": 269.0, "LAK": 282.0, "HSE06": 286.0}, {"member": "cell 3, site 94, from a search of the whole cell, In 4 (4 O)", "note": "Its form is shallow in r²SCAN, and may ionise in a larger cell. Its form leaves a lasting rearrangement of the film. Its form is of a sort that in HSE06 is almost never as stable as charge +1, except in Ga-rich films with no In. Its form relaxes to another structure in HSE06.", "r²SCAN": 241.0, "LAK": 252.0, "HSE06": 258.0}, {"member": "cell 3, site 94, from a search of the whole cell, In 9 (5 O)", "note": "Its form is shallow in r²SCAN, and may ionise in a larger cell. Its form leaves a lasting rearrangement of the film. Its form is of a sort that in HSE06 is almost never as stable as charge +1, except in Ga-rich films with no In. Its form relaxes to another structure in HSE06.", "r²SCAN": 286.0, "HSE06": 308.0}, {"member": "cell 4, site 123, In 58 (3 O)", "note": "Its form is shallow in r²SCAN, and may ionise in a larger cell. Its form leaves a lasting rearrangement of the film. Its form is of a sort that in HSE06 is almost never as stable as charge +1, except in Ga-rich films with no In.", "r²SCAN": 422.0, "LAK": 435.0, "HSE06": 449.0}, {"member": "cell 4, site 150, In 51 (3 O)", "note": "Its form is shallow in r²SCAN, and may ionise in a larger cell. Its form leaves a lasting rearrangement of the film. Its form is of a sort that in HSE06 is almost never as stable as charge +1, except in Ga-rich films with no In.", "r²SCAN": 418.0, "LAK": 428.0, "HSE06": 447.0}, {"member": "cell 4, site 76, In 21 (4 O)", "note": "Its form is shallow in r²SCAN, and may ionise in a larger cell. Its form is of a sort that in HSE06 is almost never as stable as charge +1, except in Ga-rich films with no In.", "r²SCAN": 194.0, "LAK": 216.0, "HSE06": 215.0}, {"member": "cell 4, site 76, In 40 (4 O)", "note": "Its form is shallow in r²SCAN, and may ionise in a larger cell. Its form is of a sort that in HSE06 is almost never as stable as charge +1, except in Ga-rich films with no In.", "r²SCAN": 229.0, "LAK": 237.0, "HSE06": 241.0}, {"member": "cell 4, site 96, In 48 (4 O)", "note": "Its form is shallow in r²SCAN, and may ionise in a larger cell. Its form leaves a lasting rearrangement of the film. Its form is of a sort that in HSE06 is almost never as stable as charge +1, except in Ga-rich films with no In.", "r²SCAN": 76.0, "LAK": 91.0}, {"member": "cell 4, site 96, In 50 (5 O)", "note": "Its form is shallow in r²SCAN, and may ionise in a larger cell. Its form leaves a lasting rearrangement of the film. Its form is of a sort that in HSE06 is almost never as stable as charge +1, except in Ga-rich films with no In.", "r²SCAN": 182.0, "LAK": 197.0, "HSE06": 200.0}, {"note": "Its form is shallow in r²SCAN, and may ionise in a larger cell. Its form leaves a lasting rearrangement of the film. Its form is of a sort that in HSE06 is almost never as stable as charge +1, except in Ga-rich films with no In."}, {"member": "cell 5, site 143, In 15 (4 O)", "note": "Its form is shallow in r²SCAN, and may ionise in a larger cell. Its form is of a sort that in HSE06 is almost never as stable as charge +1, except in Ga-rich films with no In.", "r²SCAN": 121.0, "LAK": 129.0, "HSE06": 132.0}, {"member": "cell 5, site 143, In 27 (4 O)", "note": "Its form is shallow in r²SCAN, and may ionise in a larger cell. Its form is of a sort that in HSE06 is almost never as stable as charge +1, except in Ga-rich films with no In.", "r²SCAN": 194.0, "LAK": 203.0, "HSE06": 211.0}, {"member": "cell 5, site 153, In 1 (3 O)", "note": "Its form is shallow in r²SCAN, and may ionise in a larger cell. Its form leaves a lasting rearrangement of the film. Its form is of a sort that in HSE06 is almost never as stable as charge +1, except in Ga-rich films with no In.", "r²SCAN": 385.0, "LAK": 390.0, "HSE06": 404.0}, {"member": "cell 5, site 156, In 33 (4 O)", "note": "Its form is shallow in r²SCAN, and may ionise in a larger cell. Its form leaves a lasting rearrangement of the film. Its form is of a sort that in HSE06 is almost never as stable as charge +1, except in Ga-rich films with no In. Its form relaxes to another structure in HSE06.", "r²SCAN": 307.0, "HSE06": 323.0}, {"member": "cell 5, site 156, In 59 (4 O)", "note": "Its form is shallow in r²SCAN, and may ionise in a larger cell. Its form leaves a lasting rearrangement of the film. Its form is of a sort that in HSE06 is almost never as stable as charge +1, except in Ga-rich films with no In. Its form relaxes to another structure in HSE06.", "r²SCAN": 201.0, "LAK": 208.0, "HSE06": 215.0}, {"member": "cell 6, site 100, In 28 (3 O)", "note": "Its form leaves a lasting rearrangement of the film. Its form lies over another that a wider search found at its site. Its form is of a sort that in HSE06 is almost never as stable as charge +1, except in Ga-rich films with no In.", "r²SCAN": 328.0, "LAK": 339.0, "HSE06": 352.0}, {"member": "cell 6, site 101, In 7 (3 O)", "note": "Its form is shallow in r²SCAN, and may ionise in a larger cell. Its form is of a sort that in HSE06 is almost never as stable as charge +1, except in Ga-rich films with no In.", "LAK": 336.0, "HSE06": 347.0}, {"member": "cell 6, site 133, from a search of the whole cell, In 21 (5 O)", "note": "Its form is shallow in r²SCAN, and may ionise in a larger cell. Its form leaves a lasting rearrangement of the film. Its form is of a sort that in HSE06 is almost never as stable as charge +1, except in Ga-rich films with no In.", "r²SCAN": 160.0, "LAK": 180.0, "HSE06": 183.0}, {"member": "cell 6, site 158, In 15 (5 O)", "note": "Its form leaves a lasting rearrangement of the film. Its form is of a sort that in HSE06 is almost never as stable as charge +1, except in Ga-rich films with no In.", "r²SCAN": 301.0, "LAK": 314.0, "HSE06": 326.0}, {"member": "cell 7, site 101, In 21 (4 O)", "note": "Its form is shallow in r²SCAN, and may ionise in a larger cell. Its form is of a sort that in HSE06 is almost never as stable as charge +1, except in Ga-rich films with no In.", "r²SCAN": 299.0, "LAK": 316.0, "HSE06": 321.0}, {"member": "cell 7, site 101, In 32 (4 O)", "note": "Its form is shallow in r²SCAN, and may ionise in a larger cell. Its form is of a sort that in HSE06 is almost never as stable as charge +1, except in Ga-rich films with no In.", "r²SCAN": 185.0, "LAK": 194.0, "HSE06": 198.0}, {"member": "cell 7, site 123, In 24 (5 O)", "note": "Its form is shallow in r²SCAN, and may ionise in a larger cell. Its form is of a sort that in HSE06 is almost never as stable as charge +1, except in Ga-rich films with no In.", "r²SCAN": 196.0, "LAK": 201.0, "HSE06": 213.0}, {"member": "cell 7, site 123, In 29 (3 O)", "note": "Its form is shallow in r²SCAN, and may ionise in a larger cell. Its form is of a sort that in HSE06 is almost never as stable as charge +1, except in Ga-rich films with no In.", "r²SCAN": 199.0, "LAK": 211.0, "HSE06": 218.0}, {"member": "cell 7, site 167, In 3 (3 O)", "note": "Its form is shallow in r²SCAN, and may ionise in a larger cell. Its form leaves a lasting rearrangement of the film. Its form is of a sort that in HSE06 is almost never as stable as charge +1, except in Ga-rich films with no In.", "r²SCAN": 353.0, "LAK": 364.0, "HSE06": 379.0}, {"member": "cell 7, site 89, In 26 (3 O)", "note": "Its form is shallow in r²SCAN, and may ionise in a larger cell. Its form leaves a lasting rearrangement of the film. Its form is of a sort that in HSE06 is almost never as stable as charge +1, except in Ga-rich films with no In."}]}, {"quantity": "the size of ¹¹⁵In's C_Q at the most changed metal within 4 Å at charge +1, in MHz", "methods_and_checks": ["Plane-wave PAW DFT in VASP 6.6.1, with the potentials In_d, Ga_d_GW, Zn, O and H, at 450 eV, in a periodic amorphous cell of about 72 metal atoms, made self-consistent at the one k-point (¼, ¼, ¼). Each run begins with a rough one in PBEsol, which in a charged cell gives a BRMIX warning, as it starts from neutral atoms. Every run is a single point at a structure that r²SCAN relaxed in our DFT code, in a cell that a learned potential had quenched. A defect's structure is a minimum from a search about one site. It needn't be the lowest there, nor its charge the stable one. The cell has one defect for about 100 O, and a uniform background cancels any charge. Its O are matched to the perfect film's by the least movement, which also names any vacant site, and a distance from the defect is from the nearest of that site and its H. r²SCAN and LAK are meta-GGAs, and HSE06 is a screened hybrid. A quadrupole coupling, as NMR sees it, is C_Q = eQV_zz/h, where V_zz is the largest principal value in size of the electric field gradient at the nucleus, with the atoms at rest and no spin. η is that tensor's asymmetry, from 0 to 1, and near 1 the sign of C_Q means little. Q is 2.85783 for ²H, −25.58 for ¹⁷O, 772 for ¹¹⁵In, 107 for ⁷¹Ga and 122 for ⁶⁷Zn, in mb (Pyykkö, Mol. Phys. 116, 1328, 2018), the last good to 8%. The cores are frozen, so their polarisation is left out. The atoms described are any H, any hydroxyl's O, the nearest metal to any H on metal and, where electrons are trapped, the nearby metal or pair of metals whose spheres gain most s electrons in r²SCAN. Beside an H, those must also match the metals that hold the electrons in our DFT code. If that leaves no O or no metal, the most changed one is added, which is that within 4 Å whose 1s level the defect moves most, up or down. In, Ga and Zn count as bonded to O within 2.65, 2.35 and 2.5 Å, and to H within 2.45, 2.2 and 2.25, and H to O within 1.3. Against PySCF's r²SCAN with all electrons in 11 small molecules, the gradients at In, Ga and Zn were on average 10 to 12% too small with the usual potentials, and 2 to 4% with semicore ones, which free the next s and p shells. With either they were about 4% too small at O, and 3% too large at H. In four cells of amorphous InGaZnO₄, semicore potentials raised In's by 10%, Ga's by 9% and Zn's by 4%. No value here is corrected for that. In five defects' cells with the usual potentials, a cutoff of 600 eV or four k-points moved an element's in r²SCAN by under 1% on average. No larger cell was tried, and no second code has repeated a film. Against seven measured couplings of Zn, Ga and O in crystalline oxides and hydroxides, r²SCAN's median miss was 20%, which misses our bar of 15%, LAK's 20% and HSE06's 18%. r²SCAN's were 20 to 26% too small at three Ga, 43% at the one Zn, and up to 17% too large at three O. With semicore potentials, which we tried afterwards, its median miss was 18%. We found none at In or H, or in a film."], "members": [{"member": "cell 1, site 108, In 47 (5 O)", "r²SCAN": 302.0, "LAK": 301.0, "HSE06": 320.0}, {"member": "cell 1, site 137, In 31 (4 O)", "r²SCAN": 213.0, "LAK": 211.0, "HSE06": 226.0}, {"member": "cell 1, site 140, In 40 (6 O)", "r²SCAN": 132.0, "LAK": 132.0, "HSE06": 138.0}, {"member": "cell 1, site 151, In 47 (5 O)", "note": "Its form lies over another that a wider search found at its site.", "r²SCAN": 313.0, "LAK": 311.0, "HSE06": 333.0}, {"member": "cell 2, site 84, In 16 (5 O)", "r²SCAN": 224.0, "LAK": 223.0, "HSE06": 239.0}, {"member": "cell 3, site 108, In 34 (5 O)", "r²SCAN": 267.0, "LAK": 263.0}, {"member": "cell 3, site 94, In 34 (4 O)", "r²SCAN": 221.0, "LAK": 217.0, "HSE06": 235.0}, {"member": "cell 4, site 123, In 58 (5 O)", "r²SCAN": 326.0, "LAK": 322.0, "HSE06": 347.0}, {"member": "cell 4, site 150, In 27 (6 O)", "r²SCAN": 123.0, "LAK": 122.0, "HSE06": 132.0}, {"member": "cell 4, site 76, In 7 (5 O)", "r²SCAN": 285.0, "LAK": 284.0, "HSE06": 300.0}, {"member": "cell 4, site 96, In 31 (6 O)", "note": "Its form leaves a lasting rearrangement of the film.", "r²SCAN": 126.0, "LAK": 125.0, "HSE06": 133.0}, {"member": "cell 5, site 143, In 15 (5 O)", "r²SCAN": 219.0, "LAK": 218.0, "HSE06": 231.0}, {"member": "cell 5, site 153, In 29 (6 O)", "r²SCAN": 71.0, "LAK": 70.0, "HSE06": 75.0}, {"member": "cell 5, site 156, In 43 (5 O)", "r²SCAN": 140.0, "HSE06": 148.0}, {"member": "cell 6, site 101, In 19 (6 O)", "r²SCAN": 110.0, "LAK": 109.0, "HSE06": 116.0}, {"member": "cell 6, site 133, In 45 (5 O)", "r²SCAN": 127.0, "LAK": 127.0, "HSE06": 135.0}, {"member": "cell 6, site 158, In 54 (6 O)", "r²SCAN": 247.0, "LAK": 246.0, "HSE06": 260.0}, {"member": "cell 7, site 101, In 32 (5 O)", "r²SCAN": 259.0, "LAK": 257.0, "HSE06": 275.0}, {"member": "cell 7, site 123, In 24 (5 O)", "r²SCAN": 325.0, "LAK": 323.0, "HSE06": 342.0}, {"member": "cell 7, site 167, In 41 (4 O)", "r²SCAN": 259.0, "LAK": 257.0, "HSE06": 273.0}, {"member": "cell 7, site 89, In 18 (6 O)", "r²SCAN": 154.0, "LAK": 153.0, "HSE06": 163.0}]}, {"quantity": "the size of ¹¹⁵In's C_Q at the nearest metal to an H on metal at charge −1, in MHz", "methods_and_checks": ["Plane-wave PAW DFT in VASP 6.6.1, with the potentials In_d, Ga_d_GW, Zn, O and H, at 450 eV, in a periodic amorphous cell of about 72 metal atoms, made self-consistent at the one k-point (¼, ¼, ¼). Each run begins with a rough one in PBEsol, which in a charged cell gives a BRMIX warning, as it starts from neutral atoms. Every run is a single point at a structure that r²SCAN relaxed in our DFT code, in a cell that a learned potential had quenched. A defect's structure is a minimum from a search about one site. It needn't be the lowest there, nor its charge the stable one. The cell has one defect for about 100 O, and a uniform background cancels any charge. Its O are matched to the perfect film's by the least movement, which also names any vacant site, and a distance from the defect is from the nearest of that site and its H. r²SCAN and LAK are meta-GGAs, and HSE06 is a screened hybrid. A quadrupole coupling, as NMR sees it, is C_Q = eQV_zz/h, where V_zz is the largest principal value in size of the electric field gradient at the nucleus, with the atoms at rest and no spin. η is that tensor's asymmetry, from 0 to 1, and near 1 the sign of C_Q means little. Q is 2.85783 for ²H, −25.58 for ¹⁷O, 772 for ¹¹⁵In, 107 for ⁷¹Ga and 122 for ⁶⁷Zn, in mb (Pyykkö, Mol. Phys. 116, 1328, 2018), the last good to 8%. The cores are frozen, so their polarisation is left out. The atoms described are any H, any hydroxyl's O, the nearest metal to any H on metal and, where electrons are trapped, the nearby metal or pair of metals whose spheres gain most s electrons in r²SCAN. Beside an H, those must also match the metals that hold the electrons in our DFT code. If that leaves no O or no metal, the most changed one is added, which is that within 4 Å whose 1s level the defect moves most, up or down. In, Ga and Zn count as bonded to O within 2.65, 2.35 and 2.5 Å, and to H within 2.45, 2.2 and 2.25, and H to O within 1.3. Against PySCF's r²SCAN with all electrons in 11 small molecules, the gradients at In, Ga and Zn were on average 10 to 12% too small with the usual potentials, and 2 to 4% with semicore ones, which free the next s and p shells. With either they were about 4% too small at O, and 3% too large at H. In four cells of amorphous InGaZnO₄, semicore potentials raised In's by 10%, Ga's by 9% and Zn's by 4%. No value here is corrected for that. In five defects' cells with the usual potentials, a cutoff of 600 eV or four k-points moved an element's in r²SCAN by under 1% on average. No larger cell was tried, and no second code has repeated a film. Against seven measured couplings of Zn, Ga and O in crystalline oxides and hydroxides, r²SCAN's median miss was 20%, which misses our bar of 15%, LAK's 20% and HSE06's 18%. r²SCAN's were 20 to 26% too small at three Ga, 43% at the one Zn, and up to 17% too large at three O. With semicore potentials, which we tried afterwards, its median miss was 18%. We found none at In or H, or in a film."], "members": [{"member": "cell 1, site 108, In 56 (5 O and 1 H)", "note": "Its form is of a sort that usually isn't the lowest at this charge.", "r²SCAN": 217.0, "LAK": 216.0, "HSE06": 228.0}, {"member": "cell 1, site 137, In 39 (4 O and 1 H)", "note": "Its form leaves a lasting rearrangement of the film. Its form is of a sort that usually isn't the lowest at this charge.", "LAK": 78.0, "HSE06": 82.0}, {"member": "cell 1, site 151, In 57 (5 O and 1 H)", "note": "Its form leaves a lasting rearrangement of the film. Its form is of a sort that usually isn't the lowest at this charge.", "r²SCAN": 179.0, "LAK": 178.0, "HSE06": 184.0}, {"note": "Its form lies over another that a wider search found at its site. Its form is of a sort that usually isn't the lowest at this charge."}, {"member": "cell 2, site 81, In 57 (5 O and 1 H)", "note": "Its form is of a sort that usually isn't the lowest at this charge.", "r²SCAN": 127.0, "LAK": 125.0, "HSE06": 132.0}, {"member": "cell 2, site 84, In 14 (5 O and 1 H)", "note": "Its form leaves a lasting rearrangement of the film. Its form is of a sort that usually isn't the lowest at this charge.", "r²SCAN": 148.0, "LAK": 145.0, "HSE06": 156.0}, {"member": "cell 2, site 88, In 48 (4 O and 1 H)", "note": "Its form lies over another that a wider search found at its site. Its form is of a sort that usually isn't the lowest at this charge.", "r²SCAN": 214.0, "LAK": 211.0, "HSE06": 226.0}, {"member": "cell 3, site 108, In 25 (5 O and 1 H)", "note": "Its form is of a sort that usually isn't the lowest at this charge.", "r²SCAN": 143.0, "LAK": 142.0, "HSE06": 150.0}, {"note": "Its form is of a sort that usually isn't the lowest at this charge."}, {"member": "cell 3, site 164, In 45 (3 O and 1 H)", "note": "Its form leaves a lasting rearrangement of the film. Its form lies over another that a wider search found at its site. Its form is of a sort that usually isn't the lowest at this charge.", "r²SCAN": 474.0, "LAK": 470.0, "HSE06": 502.0}, {"member": "cell 3, site 164, from a later search, In 45 (5 O and 1 H)", "note": "Its form is of a sort that usually isn't the lowest at this charge. Its form relaxes to another structure in HSE06.", "r²SCAN": 342.0, "LAK": 343.0, "HSE06": 363.0}, {"member": "cell 3, site 94, In 9 (5 O and 1 H)", "note": "Its form is of a sort that usually isn't the lowest at this charge.", "r²SCAN": 209.0, "LAK": 210.0, "HSE06": 216.0}, {"member": "cell 4, site 123, In 58 (5 O and 1 H)", "note": "Its form leaves a lasting rearrangement of the film. Its form is of a sort that usually isn't the lowest at this charge.", "r²SCAN": 324.0, "LAK": 322.0, "HSE06": 340.0}, {"member": "cell 4, site 150, In 1 (4 O and 1 H)", "note": "Its form leaves a lasting rearrangement of the film. Its form is of a sort that usually isn't the lowest at this charge.", "r²SCAN": 341.0, "LAK": 337.0, "HSE06": 358.0}, {"member": "cell 4, site 76, In 35 (5 O and 1 H)", "note": "Its form is of a sort that usually isn't the lowest at this charge.", "r²SCAN": 159.0, "LAK": 160.0}, {"member": "cell 4, site 96, In 39 (5 O and 1 H)", "note": "Its form is of a sort that usually isn't the lowest at this charge. Its form relaxes to another structure in HSE06.", "r²SCAN": 329.0, "LAK": 332.0, "HSE06": 344.0}, {"member": "cell 5, site 153, In 1 (4 O and 1 H)", "note": "Its form is of a sort that usually isn't the lowest at this charge.", "r²SCAN": 251.0, "LAK": 248.0, "HSE06": 262.0}, {"member": "cell 5, site 156, In 10 (5 O and 1 H)", "note": "Its form leaves a lasting rearrangement of the film. Its form is of a sort that usually isn't the lowest at this charge.", "r²SCAN": 178.0, "HSE06": 188.0}, {"member": "cell 6, site 100, In 29 (5 O and 1 H)", "note": "Its form leaves a lasting rearrangement of the film. Its form is of a sort that usually isn't the lowest at this charge.", "r²SCAN": 266.0, "LAK": 268.0}, {"member": "cell 6, site 101, In 48 (5 O and 1 H)", "note": "Its form is of a sort that usually isn't the lowest at this charge.", "HSE06": 293.0}, {"member": "cell 6, site 133, In 31 (5 O and 1 H)", "note": "Its form is of a sort that usually isn't the lowest at this charge.", "r²SCAN": 117.0, "LAK": 117.0, "HSE06": 123.0}, {"member": "cell 7, site 101, In 21 (5 O and 1 H)", "note": "Its form is of a sort that usually isn't the lowest at this charge.", "r²SCAN": 317.0, "LAK": 317.0}, {"member": "cell 7, site 123, In 33 (5 O and 1 H)", "note": "Its form is of a sort that usually isn't the lowest at this charge.", "r²SCAN": 270.0, "LAK": 271.0}, {"member": "cell 7, site 167, In 59 (5 O and 1 H)", "note": "Its form leaves a lasting rearrangement of the film. Its form is of a sort that usually isn't the lowest at this charge.", "r²SCAN": 234.0, "LAK": 235.0, "HSE06": 248.0}, {"member": "cell 7, site 89, In 18 (5 O and 1 H)", "note": "Its form leaves a lasting rearrangement of the film. Its form is of a sort that usually isn't the lowest at this charge.", "r²SCAN": 193.0, "LAK": 192.0, "HSE06": 203.0}]}, {"quantity": "the size of ¹⁷O's C_Q at a hydroxyl's O at charge −1 (with two electrons trapped on metals), in MHz", "methods_and_checks": ["Plane-wave PAW DFT in VASP 6.6.1, with the potentials In_d, Ga_d_GW, Zn, O and H, at 450 eV, in a periodic amorphous cell of about 72 metal atoms, made self-consistent at the one k-point (¼, ¼, ¼). Each run begins with a rough one in PBEsol, which in a charged cell gives a BRMIX warning, as it starts from neutral atoms. Every run is a single point at a structure that r²SCAN relaxed in our DFT code, in a cell that a learned potential had quenched. A defect's structure is a minimum from a search about one site. It needn't be the lowest there, nor its charge the stable one. The cell has one defect for about 100 O, and a uniform background cancels any charge. Its O are matched to the perfect film's by the least movement, which also names any vacant site, and a distance from the defect is from the nearest of that site and its H. r²SCAN and LAK are meta-GGAs, and HSE06 is a screened hybrid. A quadrupole coupling, as NMR sees it, is C_Q = eQV_zz/h, where V_zz is the largest principal value in size of the electric field gradient at the nucleus, with the atoms at rest and no spin. η is that tensor's asymmetry, from 0 to 1, and near 1 the sign of C_Q means little. Q is 2.85783 for ²H, −25.58 for ¹⁷O, 772 for ¹¹⁵In, 107 for ⁷¹Ga and 122 for ⁶⁷Zn, in mb (Pyykkö, Mol. Phys. 116, 1328, 2018), the last good to 8%. The cores are frozen, so their polarisation is left out. The atoms described are any H, any hydroxyl's O, the nearest metal to any H on metal and, where electrons are trapped, the nearby metal or pair of metals whose spheres gain most s electrons in r²SCAN. Beside an H, those must also match the metals that hold the electrons in our DFT code. If that leaves no O or no metal, the most changed one is added, which is that within 4 Å whose 1s level the defect moves most, up or down. In, Ga and Zn count as bonded to O within 2.65, 2.35 and 2.5 Å, and to H within 2.45, 2.2 and 2.25, and H to O within 1.3. Against PySCF's r²SCAN with all electrons in 11 small molecules, the gradients at In, Ga and Zn were on average 10 to 12% too small with the usual potentials, and 2 to 4% with semicore ones, which free the next s and p shells. With either they were about 4% too small at O, and 3% too large at H. In four cells of amorphous InGaZnO₄, semicore potentials raised In's by 10%, Ga's by 9% and Zn's by 4%. No value here is corrected for that. In five defects' cells with the usual potentials, a cutoff of 600 eV or four k-points moved an element's in r²SCAN by under 1% on average. No larger cell was tried, and no second code has repeated a film. Against seven measured couplings of Zn, Ga and O in crystalline oxides and hydroxides, r²SCAN's median miss was 20%, which misses our bar of 15%, LAK's 20% and HSE06's 18%. r²SCAN's were 20 to 26% too small at three Ga, 43% at the one Zn, and up to 17% too large at three O. With semicore potentials, which we tried afterwards, its median miss was 18%. We found none at In or H, or in a film."], "members": [{"note": "Its form is shallow in r²SCAN, and may ionise in a larger cell. Its form leaves a lasting rearrangement of the film. Its form is of a sort that in HSE06 is almost never as stable as charge +1, except in Ga-rich films with no In.", "r²SCAN": 3.96, "LAK": 4.26, "HSE06": 3.97}, {"member": "cell 1, site 137, O 95 (In3)", "note": "Its form is shallow in r²SCAN, and may ionise in a larger cell. Its form leaves a lasting rearrangement of the film. Its form is of a sort that in HSE06 is almost never as stable as charge +1, except in Ga-rich films with no In.", "r²SCAN": 4.69, "LAK": 4.74, "HSE06": 4.78}, {"member": "cell 1, site 140, O 140 (In3Zn)", "note": "Its form is shallow in r²SCAN, and may ionise in a larger cell. Its form leaves a lasting rearrangement of the film. Its form is of a sort that in HSE06 is almost never as stable as charge +1, except in Ga-rich films with no In.", "r²SCAN": 4.07, "LAK": 4.34, "HSE06": 4.06}, {"member": "cell 1, site 151, O 88 (In2Zn)", "note": "Its form is shallow in r²SCAN, and may ionise in a larger cell. Its form lies over another that a wider search found at its site. Its form is of a sort that in HSE06 is almost never as stable as charge +1, except in Ga-rich films with no In.", "r²SCAN": 4.74, "LAK": 5.11, "HSE06": 4.69}, {"note": "Its form is shallow in r²SCAN, and may ionise in a larger cell. Its form leaves a lasting rearrangement of the film. Its form is of a sort that in HSE06 is almost never as stable as charge +1, except in Ga-rich films with no In.", "r²SCAN": 3.67, "LAK": 3.96, "HSE06": 3.69}, {"note": "Its form is shallow in r²SCAN, and may ionise in a larger cell. Its form is of a sort that in HSE06 is almost never as stable as charge +1, except in Ga-rich films with no In.", "r²SCAN": 6.16, "LAK": 6.59, "HSE06": 6.1}, {"member": "cell 2, site 84, O 114 (In3)", "note": "Its form leaves a lasting rearrangement of the film. Its form is of a sort that in HSE06 is almost never as stable as charge +1, except in Ga-rich films with no In.", "r²SCAN": 1.96, "LAK": 2.22, "HSE06": 1.98}, {"member": "cell 2, site 88, O 76 (InZn)", "note": "Its form is shallow in r²SCAN, and may ionise in a larger cell. Its form leaves a lasting rearrangement of the film. Its form is of a sort that in HSE06 is almost never as stable as charge +1, except in Ga-rich films with no In.", "r²SCAN": 6.64, "LAK": 6.88, "HSE06": 6.68}, {"member": "cell 3, site 108, O 72 (In3)", "note": "Its form is shallow in r²SCAN, and may ionise in a larger cell. Its form leaves a lasting rearrangement of the film. Its form is of a sort that in HSE06 is almost never as stable as charge +1, except in Ga-rich films with no In. Its form relaxes to another structure in HSE06.", "r²SCAN": 5.36, "LAK": 5.72, "HSE06": 5.36}, {"note": "Its form is shallow in r²SCAN, and may ionise in a larger cell. Its form is of a sort that in HSE06 is almost never as stable as charge +1, except in Ga-rich films with no In.", "r²SCAN": 6.43, "LAK": 6.77, "HSE06": 6.46}, {"member": "cell 3, site 164, O 90 (In2Zn)", "note": "Its form is shallow in r²SCAN, and may ionise in a larger cell. Its form leaves a lasting rearrangement of the film. Its form is of a sort that in HSE06 is almost never as stable as charge +1, except in Ga-rich films with no In. Its form relaxes to another structure in HSE06.", "r²SCAN": 3.36, "LAK": 3.68, "HSE06": 3.4}, {"member": "cell 3, site 94, O 87 (In2)", "note": "Its form leaves a lasting rearrangement of the film. Its form lies over another that a wider search found at its site. Its form is of a sort that in HSE06 is almost never as stable as charge +1, except in Ga-rich films with no In.", "r²SCAN": 6.83, "LAK": 6.98, "HSE06": 6.99}, {"note": "Its form is shallow in r²SCAN, and may ionise in a larger cell. Its form leaves a lasting rearrangement of the film. Its form is of a sort that in HSE06 is almost never as stable as charge +1, except in Ga-rich films with no In. Its form relaxes to another structure in HSE06.", "r²SCAN": 4.62, "LAK": 4.92, "HSE06": 4.65}, {"member": "cell 4, site 123, O 157 (In3)", "note": "Its form is shallow in r²SCAN, and may ionise in a larger cell. Its form leaves a lasting rearrangement of the film. Its form is of a sort that in HSE06 is almost never as stable as charge +1, except in Ga-rich films with no In.", "r²SCAN": 4.9, "LAK": 5.18, "HSE06": 4.87}, {"member": "cell 4, site 150, O 150 (In3)", "note": "Its form is shallow in r²SCAN, and may ionise in a larger cell. Its form leaves a lasting rearrangement of the film. Its form is of a sort that in HSE06 is almost never as stable as charge +1, except in Ga-rich films with no In.", "r²SCAN": 6.18, "LAK": 6.61, "HSE06": 6.15}, {"note": "Its form is shallow in r²SCAN, and may ionise in a larger cell. Its form is of a sort that in HSE06 is almost never as stable as charge +1, except in Ga-rich films with no In.", "r²SCAN": 5.91, "LAK": 5.89, "HSE06": 6.2}, {"member": "cell 4, site 96, O 96 (In2)", "note": "Its form is shallow in r²SCAN, and may ionise in a larger cell. Its form leaves a lasting rearrangement of the film. Its form is of a sort that in HSE06 is almost never as stable as charge +1, except in Ga-rich films with no In.", "r²SCAN": 5.49, "LAK": 5.36, "HSE06": 5.59}, {"note": "Its form is shallow in r²SCAN, and may ionise in a larger cell. Its form leaves a lasting rearrangement of the film. Its form is of a sort that in HSE06 is almost never as stable as charge +1, except in Ga-rich films with no In."}, {"member": "cell 5, site 143, O 92 (InZn2)", "note": "Its form is shallow in r²SCAN, and may ionise in a larger cell. Its form is of a sort that in HSE06 is almost never as stable as charge +1, except in Ga-rich films with no In.", "r²SCAN": 4.34, "LAK": 4.57, "HSE06": 4.43}, {"member": "cell 5, site 153, O 153 (In3)", "note": "Its form is shallow in r²SCAN, and may ionise in a larger cell. Its form leaves a lasting rearrangement of the film. Its form is of a sort that in HSE06 is almost never as stable as charge +1, except in Ga-rich films with no In.", "r²SCAN": 3.28, "LAK": 3.6, "HSE06": 3.27}, {"member": "cell 5, site 156, O 77 (In3)", "note": "Its form is shallow in r²SCAN, and may ionise in a larger cell. Its form leaves a lasting rearrangement of the film. Its form is of a sort that in HSE06 is almost never as stable as charge +1, except in Ga-rich films with no In. Its form relaxes to another structure in HSE06.", "r²SCAN": 6.81, "LAK": 7.04, "HSE06": 6.81}, {"member": "cell 6, site 100, O 145 (Zn2)", "note": "Its form leaves a lasting rearrangement of the film. Its form lies over another that a wider search found at its site. Its form is of a sort that in HSE06 is almost never as stable as charge +1, except in Ga-rich films with no In.", "r²SCAN": 5.14, "LAK": 5.02, "HSE06": 5.3}, {"member": "cell 6, site 101, O 106 (In3)", "note": "Its form is shallow in r²SCAN, and may ionise in a larger cell. Its form is of a sort that in HSE06 is almost never as stable as charge +1, except in Ga-rich films with no In.", "r²SCAN": 4.32, "LAK": 4.69, "HSE06": 4.27}, {"member": "cell 6, site 133, from a search of the whole cell, O 168 (In2Zn)", "note": "Its form is shallow in r²SCAN, and may ionise in a larger cell. Its form leaves a lasting rearrangement of the film. Its form is of a sort that in HSE06 is almost never as stable as charge +1, except in Ga-rich films with no In.", "r²SCAN": 4.1, "LAK": 4.26, "HSE06": 4.07}, {"member": "cell 6, site 158, O 158 (In2Zn)", "note": "Its form leaves a lasting rearrangement of the film. Its form is of a sort that in HSE06 is almost never as stable as charge +1, except in Ga-rich films with no In.", "r²SCAN": 1.64, "LAK": 1.79, "HSE06": 1.63}, {"member": "cell 7, site 101, O 157 (In2Zn)", "note": "Its form is shallow in r²SCAN, and may ionise in a larger cell. Its form is of a sort that in HSE06 is almost never as stable as charge +1, except in Ga-rich films with no In.", "r²SCAN": 6.31, "LAK": 6.64, "HSE06": 6.28}, {"member": "cell 7, site 123, O 115 (In3)", "note": "Its form is shallow in r²SCAN, and may ionise in a larger cell. Its form is of a sort that in HSE06 is almost never as stable as charge +1, except in Ga-rich films with no In.", "r²SCAN": 5.11, "LAK": 5.41, "HSE06": 5.04}, {"member": "cell 7, site 167, O 107 (InZn)", "note": "Its form is shallow in r²SCAN, and may ionise in a larger cell. Its form leaves a lasting rearrangement of the film. Its form is of a sort that in HSE06 is almost never as stable as charge +1, except in Ga-rich films with no In.", "r²SCAN": 4.76, "LAK": 4.96, "HSE06": 4.83}, {"note": "Its form is shallow in r²SCAN, and may ionise in a larger cell. Its form leaves a lasting rearrangement of the film. Its form is of a sort that in HSE06 is almost never as stable as charge +1, except in Ga-rich films with no In."}]}, {"quantity": "the size of ¹⁷O's C_Q at a hydroxyl's O at charge +1, in MHz", "methods_and_checks": ["Plane-wave PAW DFT in VASP 6.6.1, with the potentials In_d, Ga_d_GW, Zn, O and H, at 450 eV, in a periodic amorphous cell of about 72 metal atoms, made self-consistent at the one k-point (¼, ¼, ¼). Each run begins with a rough one in PBEsol, which in a charged cell gives a BRMIX warning, as it starts from neutral atoms. Every run is a single point at a structure that r²SCAN relaxed in our DFT code, in a cell that a learned potential had quenched. A defect's structure is a minimum from a search about one site. It needn't be the lowest there, nor its charge the stable one. The cell has one defect for about 100 O, and a uniform background cancels any charge. Its O are matched to the perfect film's by the least movement, which also names any vacant site, and a distance from the defect is from the nearest of that site and its H. r²SCAN and LAK are meta-GGAs, and HSE06 is a screened hybrid. A quadrupole coupling, as NMR sees it, is C_Q = eQV_zz/h, where V_zz is the largest principal value in size of the electric field gradient at the nucleus, with the atoms at rest and no spin. η is that tensor's asymmetry, from 0 to 1, and near 1 the sign of C_Q means little. Q is 2.85783 for ²H, −25.58 for ¹⁷O, 772 for ¹¹⁵In, 107 for ⁷¹Ga and 122 for ⁶⁷Zn, in mb (Pyykkö, Mol. Phys. 116, 1328, 2018), the last good to 8%. The cores are frozen, so their polarisation is left out. The atoms described are any H, any hydroxyl's O, the nearest metal to any H on metal and, where electrons are trapped, the nearby metal or pair of metals whose spheres gain most s electrons in r²SCAN. Beside an H, those must also match the metals that hold the electrons in our DFT code. If that leaves no O or no metal, the most changed one is added, which is that within 4 Å whose 1s level the defect moves most, up or down. In, Ga and Zn count as bonded to O within 2.65, 2.35 and 2.5 Å, and to H within 2.45, 2.2 and 2.25, and H to O within 1.3. Against PySCF's r²SCAN with all electrons in 11 small molecules, the gradients at In, Ga and Zn were on average 10 to 12% too small with the usual potentials, and 2 to 4% with semicore ones, which free the next s and p shells. With either they were about 4% too small at O, and 3% too large at H. In four cells of amorphous InGaZnO₄, semicore potentials raised In's by 10%, Ga's by 9% and Zn's by 4%. No value here is corrected for that. In five defects' cells with the usual potentials, a cutoff of 600 eV or four k-points moved an element's in r²SCAN by under 1% on average. No larger cell was tried, and no second code has repeated a film. Against seven measured couplings of Zn, Ga and O in crystalline oxides and hydroxides, r²SCAN's median miss was 20%, which misses our bar of 15%, LAK's 20% and HSE06's 18%. r²SCAN's were 20 to 26% too small at three Ga, 43% at the one Zn, and up to 17% too large at three O. With semicore potentials, which we tried afterwards, its median miss was 18%. We found none at In or H, or in a film."], "members": [{"member": "cell 1, site 108, O 120 (In3)", "r²SCAN": 4.67, "LAK": 4.91, "HSE06": 4.69}, {"r²SCAN": 4.26, "LAK": 4.59, "HSE06": 4.35}, {"member": "cell 1, site 140, O 153 (In3)", "r²SCAN": 4.19, "LAK": 4.55, "HSE06": 4.15}, {"member": "cell 1, site 151, O 91 (In2Zn)", "note": "Its form lies over another that a wider search found at its site.", "r²SCAN": 4.91, "LAK": 5.26, "HSE06": 4.88}, {"r²SCAN": 4.33, "LAK": 4.54, "HSE06": 4.43}, {"member": "cell 2, site 81, O 141 (In3)", "note": "Its form lies over another that a wider search found at its site.", "r²SCAN": 5.72, "LAK": 6.09, "HSE06": 5.66}, {"r²SCAN": 4.22, "LAK": 4.59, "HSE06": 4.18}, {"member": "cell 2, site 88, O 129 (InZn2)", "r²SCAN": 6.56, "LAK": 6.79, "HSE06": 6.6}, {"member": "cell 3, site 108, O 130 (In2Zn)", "r²SCAN": 4.64, "LAK": 4.86, "HSE06": 4.73}, {"note": "Its form leaves a lasting rearrangement of the film. Its form lies over another that a wider search found at its site.", "r²SCAN": 6.77, "LAK": 7.07, "HSE06": 6.73}, {"member": "cell 3, site 164, O 164 (In2Zn)", "r²SCAN": 4.4, "LAK": 4.76, "HSE06": 4.38}, {"member": "cell 3, site 94, O 105 (InZn)", "r²SCAN": 5.79, "LAK": 6.07}, {"member": "cell 4, site 123, O 157 (In3)", "r²SCAN": 4.12, "LAK": 4.4, "HSE06": 4.1}, {"member": "cell 4, site 150, O 129 (In3)", "r²SCAN": 4.44, "LAK": 4.81, "HSE06": 4.39}, {"member": "cell 4, site 76, O 81 (In2)", "r²SCAN": 5.3, "LAK": 5.62, "HSE06": 5.3}, {"member": "cell 4, site 96, O 103 (In3)", "note": "Its form leaves a lasting rearrangement of the film.", "r²SCAN": 3.46, "LAK": 3.84, "HSE06": 3.4}, {"r²SCAN": 6.02, "LAK": 6.44, "HSE06": 5.98}, {"member": "cell 5, site 143, O 98 (In2Zn)", "r²SCAN": 6.23, "LAK": 6.6, "HSE06": 6.19}, {"member": "cell 5, site 153, O 153 (In3)", "r²SCAN": 2.82, "LAK": 3.12, "HSE06": 2.82}, {"member": "cell 5, site 156, O 123 (In3)", "r²SCAN": 5.94, "LAK": 6.22, "HSE06": 5.93}, {"member": "cell 6, site 100, O 100 (In2Zn)", "r²SCAN": 3.85, "LAK": 4.18, "HSE06": 3.86}, {"member": "cell 6, site 101, O 120 (In3)", "r²SCAN": 5.08, "LAK": 5.38, "HSE06": 5.05}, {"r²SCAN": 5.11, "LAK": 5.46, "HSE06": 5.05}, {"member": "cell 6, site 158, O 131 (In3)", "r²SCAN": 5.77, "LAK": 5.99}, {"member": "cell 7, site 101, O 101 (In3)", "r²SCAN": 5.35, "LAK": 5.61, "HSE06": 5.34}, {"member": "cell 7, site 123, O 123 (In3)", "r²SCAN": 6.39, "LAK": 6.76, "HSE06": 6.33}, {"member": "cell 7, site 167, O 82 (In2)", "r²SCAN": 5.19, "LAK": 5.2, "HSE06": 5.32}, {"member": "cell 7, site 89, O 103 (InZn2)", "r²SCAN": 3.47, "LAK": 3.58, "HSE06": 3.52}]}, {"quantity": "the size of ¹⁷O's C_Q at the most changed O within 4 Å at charge −1, in MHz", "methods_and_checks": ["Plane-wave PAW DFT in VASP 6.6.1, with the potentials In_d, Ga_d_GW, Zn, O and H, at 450 eV, in a periodic amorphous cell of about 72 metal atoms, made self-consistent at the one k-point (¼, ¼, ¼). Each run begins with a rough one in PBEsol, which in a charged cell gives a BRMIX warning, as it starts from neutral atoms. Every run is a single point at a structure that r²SCAN relaxed in our DFT code, in a cell that a learned potential had quenched. A defect's structure is a minimum from a search about one site. It needn't be the lowest there, nor its charge the stable one. The cell has one defect for about 100 O, and a uniform background cancels any charge. Its O are matched to the perfect film's by the least movement, which also names any vacant site, and a distance from the defect is from the nearest of that site and its H. r²SCAN and LAK are meta-GGAs, and HSE06 is a screened hybrid. A quadrupole coupling, as NMR sees it, is C_Q = eQV_zz/h, where V_zz is the largest principal value in size of the electric field gradient at the nucleus, with the atoms at rest and no spin. η is that tensor's asymmetry, from 0 to 1, and near 1 the sign of C_Q means little. Q is 2.85783 for ²H, −25.58 for ¹⁷O, 772 for ¹¹⁵In, 107 for ⁷¹Ga and 122 for ⁶⁷Zn, in mb (Pyykkö, Mol. Phys. 116, 1328, 2018), the last good to 8%. The cores are frozen, so their polarisation is left out. The atoms described are any H, any hydroxyl's O, the nearest metal to any H on metal and, where electrons are trapped, the nearby metal or pair of metals whose spheres gain most s electrons in r²SCAN. Beside an H, those must also match the metals that hold the electrons in our DFT code. If that leaves no O or no metal, the most changed one is added, which is that within 4 Å whose 1s level the defect moves most, up or down. In, Ga and Zn count as bonded to O within 2.65, 2.35 and 2.5 Å, and to H within 2.45, 2.2 and 2.25, and H to O within 1.3. Against PySCF's r²SCAN with all electrons in 11 small molecules, the gradients at In, Ga and Zn were on average 10 to 12% too small with the usual potentials, and 2 to 4% with semicore ones, which free the next s and p shells. With either they were about 4% too small at O, and 3% too large at H. In four cells of amorphous InGaZnO₄, semicore potentials raised In's by 10%, Ga's by 9% and Zn's by 4%. No value here is corrected for that. In five defects' cells with the usual potentials, a cutoff of 600 eV or four k-points moved an element's in r²SCAN by under 1% on average. No larger cell was tried, and no second code has repeated a film. Against seven measured couplings of Zn, Ga and O in crystalline oxides and hydroxides, r²SCAN's median miss was 20%, which misses our bar of 15%, LAK's 20% and HSE06's 18%. r²SCAN's were 20 to 26% too small at three Ga, 43% at the one Zn, and up to 17% too large at three O. With semicore potentials, which we tried afterwards, its median miss was 18%. We found none at In or H, or in a film."], "members": [{"member": "cell 1, site 108, O 75 (In3Zn)", "note": "Its form is of a sort that usually isn't the lowest at this charge.", "r²SCAN": 3.31, "LAK": 3.04, "HSE06": 3.44}, {"member": "cell 1, site 137, O 114 (In4)", "note": "Its form leaves a lasting rearrangement of the film. Its form is of a sort that usually isn't the lowest at this charge.", "r²SCAN": 1.74, "LAK": 1.63, "HSE06": 1.84}, {"member": "cell 1, site 140, O 121 (In3)", "note": "Its form is of a sort that usually isn't the lowest at this charge.", "r²SCAN": 5.65, "LAK": 5.27, "HSE06": 5.93}, {"member": "cell 1, site 151, O 104 (In3Zn)", "note": "Its form leaves a lasting rearrangement of the film. Its form is of a sort that usually isn't the lowest at this charge.", "r²SCAN": 2.02, "LAK": 1.89, "HSE06": 2.11}, {"note": "Its form lies over another that a wider search found at its site. Its form is of a sort that usually isn't the lowest at this charge."}, {"member": "cell 2, site 81, O 93 (In4)", "note": "Its form is of a sort that usually isn't the lowest at this charge.", "r²SCAN": 2.43, "LAK": 2.35, "HSE06": 2.54}, {"member": "cell 2, site 84, O 125 (In3Zn)", "note": "Its form leaves a lasting rearrangement of the film. Its form is of a sort that usually isn't the lowest at this charge.", "r²SCAN": 2.6, "LAK": 2.45, "HSE06": 2.79}, {"member": "cell 2, site 88, O 130 (In3)", "note": "Its form lies over another that a wider search found at its site. Its form is of a sort that usually isn't the lowest at this charge.", "r²SCAN": 5.05, "LAK": 4.57, "HSE06": 5.39}, {"member": "cell 2, site 88, from a later search, O 75 (In3Zn)", "note": "Its form leaves a lasting rearrangement of the film. Its form is of a sort that usually isn't the lowest at this charge.", "r²SCAN": 1.67, "LAK": 1.57, "HSE06": 1.72}, {"member": "cell 3, site 108, O 95 (In4)", "note": "Its form is of a sort that usually isn't the lowest at this charge.", "r²SCAN": 3.44, "LAK": 3.2, "HSE06": 3.58}, {"note": "Its form is of a sort that usually isn't the lowest at this charge."}, {"member": "cell 3, site 164, O 164 (In3Zn)", "note": "Its form leaves a lasting rearrangement of the film. Its form lies over another that a wider search found at its site. Its form is of a sort that usually isn't the lowest at this charge.", "r²SCAN": 3.8, "LAK": 3.61, "HSE06": 3.93}, {"member": "cell 3, site 164, from a later search, O 101 (In4)", "note": "Its form is of a sort that usually isn't the lowest at this charge. Its form relaxes to another structure in HSE06.", "r²SCAN": 3.42, "LAK": 3.19, "HSE06": 3.61}, {"member": "cell 3, site 94, O 107 (In2Zn)", "note": "Its form is of a sort that usually isn't the lowest at this charge.", "r²SCAN": 2.85, "LAK": 2.62, "HSE06": 3.06}, {"member": "cell 4, site 123, O 135 (In4)", "note": "Its form leaves a lasting rearrangement of the film. Its form is of a sort that usually isn't the lowest at this charge.", "r²SCAN": 1.5, "LAK": 1.49, "HSE06": 1.53}, {"member": "cell 4, site 150, O 130 (In4)", "note": "Its form leaves a lasting rearrangement of the film. Its form is of a sort that usually isn't the lowest at this charge.", "r²SCAN": 4.23, "LAK": 4.06, "HSE06": 4.42}, {"member": "cell 4, site 76, O 100 (In3)", "note": "Its form is of a sort that usually isn't the lowest at this charge.", "r²SCAN": 3.92, "LAK": 3.65, "HSE06": 4.19}, {"member": "cell 4, site 96, O 154 (In3)", "note": "Its form is of a sort that usually isn't the lowest at this charge. Its form relaxes to another structure in HSE06.", "r²SCAN": 5.43, "LAK": 5.04, "HSE06": 5.68}, {"note": "Its form is of a sort that usually isn't the lowest at this charge.", "r²SCAN": 4.53, "LAK": 4.19, "HSE06": 4.76}, {"member": "cell 5, site 143, O 102 (In2Zn2)", "note": "Its form is of a sort that usually isn't the lowest at this charge.", "r²SCAN": 1.96, "LAK": 1.95, "HSE06": 2.01}, {"member": "cell 5, site 153, O 142 (In3)", "note": "Its form is of a sort that usually isn't the lowest at this charge.", "r²SCAN": 3.93, "LAK": 3.54, "HSE06": 4.19}, {"member": "cell 5, site 156, O 172 (In3Zn)", "note": "Its form leaves a lasting rearrangement of the film. Its form is of a sort that usually isn't the lowest at this charge.", "r²SCAN": 4.35, "LAK": 4.16, "HSE06": 4.53}, {"member": "cell 6, site 100, O 146 (In3Zn)", "note": "Its form leaves a lasting rearrangement of the film. Its form is of a sort that usually isn't the lowest at this charge.", "r²SCAN": 1.61, "LAK": 1.49, "HSE06": 1.76}, {"member": "cell 6, site 101, O 138 (In4)", "note": "Its form is of a sort that usually isn't the lowest at this charge.", "r²SCAN": 3.11, "LAK": 2.94, "HSE06": 3.3}, {"member": "cell 6, site 133, O 116 (In3)", "note": "Its form is of a sort that usually isn't the lowest at this charge.", "r²SCAN": 4.77, "LAK": 4.26, "HSE06": 5.1}, {"member": "cell 6, site 158, O 126 (In3)", "note": "Its form is of a sort that usually isn't the lowest at this charge.", "r²SCAN": 2.67, "LAK": 2.57, "HSE06": 2.83}, {"member": "cell 7, site 101, O 157 (In3Zn)", "note": "Its form is of a sort that usually isn't the lowest at this charge.", "r²SCAN": 1.53, "LAK": 1.46, "HSE06": 1.54}, {"member": "cell 7, site 123, O 109 (In3)", "note": "Its form is of a sort that usually isn't the lowest at this charge.", "r²SCAN": 3.1, "LAK": 2.84, "HSE06": 3.31}, {"member": "cell 7, site 167, O 124 (In3)", "note": "Its form leaves a lasting rearrangement of the film. Its form is of a sort that usually isn't the lowest at this charge.", "r²SCAN": 5.8, "LAK": 5.48, "HSE06": 6.08}, {"member": "cell 7, site 89, O 128 (In3Zn)", "note": "Its form leaves a lasting rearrangement of the film. Its form is of a sort that usually isn't the lowest at this charge.", "r²SCAN": 2.82, "LAK": 2.69, "HSE06": 3.0}]}, {"quantity": "the size of ⁶⁷Zn's C_Q at the nearest metal to an H on metal at charge −1, in MHz", "methods_and_checks": ["Plane-wave PAW DFT in VASP 6.6.1, with the potentials In_d, Ga_d_GW, Zn, O and H, at 450 eV, in a periodic amorphous cell of about 72 metal atoms, made self-consistent at the one k-point (¼, ¼, ¼). Each run begins with a rough one in PBEsol, which in a charged cell gives a BRMIX warning, as it starts from neutral atoms. Every run is a single point at a structure that r²SCAN relaxed in our DFT code, in a cell that a learned potential had quenched. A defect's structure is a minimum from a search about one site. It needn't be the lowest there, nor its charge the stable one. The cell has one defect for about 100 O, and a uniform background cancels any charge. Its O are matched to the perfect film's by the least movement, which also names any vacant site, and a distance from the defect is from the nearest of that site and its H. r²SCAN and LAK are meta-GGAs, and HSE06 is a screened hybrid. A quadrupole coupling, as NMR sees it, is C_Q = eQV_zz/h, where V_zz is the largest principal value in size of the electric field gradient at the nucleus, with the atoms at rest and no spin. η is that tensor's asymmetry, from 0 to 1, and near 1 the sign of C_Q means little. Q is 2.85783 for ²H, −25.58 for ¹⁷O, 772 for ¹¹⁵In, 107 for ⁷¹Ga and 122 for ⁶⁷Zn, in mb (Pyykkö, Mol. Phys. 116, 1328, 2018), the last good to 8%. The cores are frozen, so their polarisation is left out. The atoms described are any H, any hydroxyl's O, the nearest metal to any H on metal and, where electrons are trapped, the nearby metal or pair of metals whose spheres gain most s electrons in r²SCAN. Beside an H, those must also match the metals that hold the electrons in our DFT code. If that leaves no O or no metal, the most changed one is added, which is that within 4 Å whose 1s level the defect moves most, up or down. In, Ga and Zn count as bonded to O within 2.65, 2.35 and 2.5 Å, and to H within 2.45, 2.2 and 2.25, and H to O within 1.3. Against PySCF's r²SCAN with all electrons in 11 small molecules, the gradients at In, Ga and Zn were on average 10 to 12% too small with the usual potentials, and 2 to 4% with semicore ones, which free the next s and p shells. With either they were about 4% too small at O, and 3% too large at H. In four cells of amorphous InGaZnO₄, semicore potentials raised In's by 10%, Ga's by 9% and Zn's by 4%. No value here is corrected for that. In five defects' cells with the usual potentials, a cutoff of 600 eV or four k-points moved an element's in r²SCAN by under 1% on average. No larger cell was tried, and no second code has repeated a film. Against seven measured couplings of Zn, Ga and O in crystalline oxides and hydroxides, r²SCAN's median miss was 20%, which misses our bar of 15%, LAK's 20% and HSE06's 18%. r²SCAN's were 20 to 26% too small at three Ga, 43% at the one Zn, and up to 17% too large at three O. With semicore potentials, which we tried afterwards, its median miss was 18%. We found none at In or H, or in a film."], "members": [{"member": "cell 1, site 140, Zn 67 (3 O and 1 H)", "note": "Its form is of a sort that usually isn't the lowest at this charge.", "r²SCAN": 14.8, "LAK": 15.2, "HSE06": 15.2}, {"member": "cell 2, site 88, from a later search, Zn 64 (3 O and 1 H)", "note": "Its form leaves a lasting rearrangement of the film. Its form is of a sort that usually isn't the lowest at this charge.", "r²SCAN": 19.7, "LAK": 19.6, "HSE06": 20.3}, {"note": "Its form is of a sort that usually isn't the lowest at this charge.", "r²SCAN": 12.0, "LAK": 12.4, "HSE06": 12.4}, {"member": "cell 5, site 143, Zn 60 (3 O and 1 H)", "note": "Its form is of a sort that usually isn't the lowest at this charge.", "r²SCAN": 14.9, "LAK": 14.8, "HSE06": 14.8}, {"member": "cell 6, site 158, Zn 62 (3 O and 1 H)", "note": "Its form is of a sort that usually isn't the lowest at this charge.", "r²SCAN": 19.3, "LAK": 19.1, "HSE06": 19.1}], "agreement": {"margin": 0.2, "all methods": {"on_each_member's_sign": {"agree": 5, "disagree": 0}, "on_each_pair's_order": {"agree": 9, "disagree": 0, "too_close_to_tell": 1}}, "LAK against r²SCAN": {"on_each_member's_sign": {"agree": 5, "disagree": 0}, "on_each_pair's_order": {"agree": 9, "disagree": 0, "too_close_to_tell": 1}, "mean_difference": 0.08, "mean_absolute_difference_as_percent_of_the_mean_size": 1.5, "mean_absolute_difference_in_changes_between_members_as_percent_of_their_mean_size": 8.5}, "HSE06 against r²SCAN": {"on_each_member's_sign": {"agree": 5, "disagree": 0}, "on_each_pair's_order": {"agree": 9, "disagree": 0, "too_close_to_tell": 1}, "mean_difference": 0.22, "mean_absolute_difference_as_percent_of_the_mean_size": 2.1, "mean_absolute_difference_in_changes_between_members_as_percent_of_their_mean_size": 10.6}}}, {"quantity": "the size of ⁶⁷Zn's C_Q at the most changed metal within 4 Å at charge +1, in MHz", "methods_and_checks": ["Plane-wave PAW DFT in VASP 6.6.1, with the potentials In_d, Ga_d_GW, Zn, O and H, at 450 eV, in a periodic amorphous cell of about 72 metal atoms, made self-consistent at the one k-point (¼, ¼, ¼). Each run begins with a rough one in PBEsol, which in a charged cell gives a BRMIX warning, as it starts from neutral atoms. Every run is a single point at a structure that r²SCAN relaxed in our DFT code, in a cell that a learned potential had quenched. A defect's structure is a minimum from a search about one site. It needn't be the lowest there, nor its charge the stable one. The cell has one defect for about 100 O, and a uniform background cancels any charge. Its O are matched to the perfect film's by the least movement, which also names any vacant site, and a distance from the defect is from the nearest of that site and its H. r²SCAN and LAK are meta-GGAs, and HSE06 is a screened hybrid. A quadrupole coupling, as NMR sees it, is C_Q = eQV_zz/h, where V_zz is the largest principal value in size of the electric field gradient at the nucleus, with the atoms at rest and no spin. η is that tensor's asymmetry, from 0 to 1, and near 1 the sign of C_Q means little. Q is 2.85783 for ²H, −25.58 for ¹⁷O, 772 for ¹¹⁵In, 107 for ⁷¹Ga and 122 for ⁶⁷Zn, in mb (Pyykkö, Mol. Phys. 116, 1328, 2018), the last good to 8%. The cores are frozen, so their polarisation is left out. The atoms described are any H, any hydroxyl's O, the nearest metal to any H on metal and, where electrons are trapped, the nearby metal or pair of metals whose spheres gain most s electrons in r²SCAN. Beside an H, those must also match the metals that hold the electrons in our DFT code. If that leaves no O or no metal, the most changed one is added, which is that within 4 Å whose 1s level the defect moves most, up or down. In, Ga and Zn count as bonded to O within 2.65, 2.35 and 2.5 Å, and to H within 2.45, 2.2 and 2.25, and H to O within 1.3. Against PySCF's r²SCAN with all electrons in 11 small molecules, the gradients at In, Ga and Zn were on average 10 to 12% too small with the usual potentials, and 2 to 4% with semicore ones, which free the next s and p shells. With either they were about 4% too small at O, and 3% too large at H. In four cells of amorphous InGaZnO₄, semicore potentials raised In's by 10%, Ga's by 9% and Zn's by 4%. No value here is corrected for that. In five defects' cells with the usual potentials, a cutoff of 600 eV or four k-points moved an element's in r²SCAN by under 1% on average. No larger cell was tried, and no second code has repeated a film. Against seven measured couplings of Zn, Ga and O in crystalline oxides and hydroxides, r²SCAN's median miss was 20%, which misses our bar of 15%, LAK's 20% and HSE06's 18%. r²SCAN's were 20 to 26% too small at three Ga, 43% at the one Zn, and up to 17% too large at three O. With semicore potentials, which we tried afterwards, its median miss was 18%. We found none at In or H, or in a film."], "members": [{"r²SCAN": 20.7, "LAK": 20.9, "HSE06": 21.8}, {"member": "cell 2, site 81, Zn 61 (3 O)", "note": "Its form lies over another that a wider search found at its site.", "r²SCAN": 55.4, "LAK": 56.2, "HSE06": 55.8}, {"member": "cell 2, site 88, Zn 64 (4 O)", "r²SCAN": 38.4, "LAK": 38.5, "HSE06": 40.7}, {"note": "Its form leaves a lasting rearrangement of the film. Its form lies over another that a wider search found at its site.", "r²SCAN": 19.7, "LAK": 20.2, "HSE06": 19.7}, {"member": "cell 3, site 164, Zn 60 (5 O)", "r²SCAN": 16.8, "LAK": 17.3, "HSE06": 17.6}, {"r²SCAN": 16.5, "LAK": 16.9, "HSE06": 17.3}, {"member": "cell 6, site 100, Zn 69 (4 O)", "r²SCAN": 17.2, "LAK": 17.5, "HSE06": 17.5}], "agreement": {"margin": 0.2, "all methods": {"on_each_member's_sign": {"agree": 7, "disagree": 0}, "on_each_pair's_order": {"agree": 19, "disagree": 0, "too_close_to_tell": 2}}, "LAK against r²SCAN": {"on_each_member's_sign": {"agree": 7, "disagree": 0}, "on_each_pair's_order": {"agree": 20, "disagree": 0, "too_close_to_tell": 1}, "mean_difference": 0.4, "mean_absolute_difference_as_percent_of_the_mean_size": 1.5, "mean_absolute_difference_in_changes_between_members_as_percent_of_their_mean_size": 1.8}, "HSE06 against r²SCAN": {"on_each_member's_sign": {"agree": 7, "disagree": 0}, "on_each_pair's_order": {"agree": 19, "disagree": 0, "too_close_to_tell": 2}, "mean_difference": 0.814, "mean_absolute_difference_as_percent_of_the_mean_size": 3.1, "mean_absolute_difference_in_changes_between_members_as_percent_of_their_mean_size": 5.4}}}, {"quantity": "the size of ⁶⁷Zn's C_Q at a metal with a share of the trapped electrons at charge −1 (with two electrons trapped on metals), in MHz", "methods_and_checks": ["Plane-wave PAW DFT in VASP 6.6.1, with the potentials In_d, Ga_d_GW, Zn, O and H, at 450 eV, in a periodic amorphous cell of about 72 metal atoms, made self-consistent at the one k-point (¼, ¼, ¼). Each run begins with a rough one in PBEsol, which in a charged cell gives a BRMIX warning, as it starts from neutral atoms. Every run is a single point at a structure that r²SCAN relaxed in our DFT code, in a cell that a learned potential had quenched. A defect's structure is a minimum from a search about one site. It needn't be the lowest there, nor its charge the stable one. The cell has one defect for about 100 O, and a uniform background cancels any charge. Its O are matched to the perfect film's by the least movement, which also names any vacant site, and a distance from the defect is from the nearest of that site and its H. r²SCAN and LAK are meta-GGAs, and HSE06 is a screened hybrid. A quadrupole coupling, as NMR sees it, is C_Q = eQV_zz/h, where V_zz is the largest principal value in size of the electric field gradient at the nucleus, with the atoms at rest and no spin. η is that tensor's asymmetry, from 0 to 1, and near 1 the sign of C_Q means little. Q is 2.85783 for ²H, −25.58 for ¹⁷O, 772 for ¹¹⁵In, 107 for ⁷¹Ga and 122 for ⁶⁷Zn, in mb (Pyykkö, Mol. Phys. 116, 1328, 2018), the last good to 8%. The cores are frozen, so their polarisation is left out. The atoms described are any H, any hydroxyl's O, the nearest metal to any H on metal and, where electrons are trapped, the nearby metal or pair of metals whose spheres gain most s electrons in r²SCAN. Beside an H, those must also match the metals that hold the electrons in our DFT code. If that leaves no O or no metal, the most changed one is added, which is that within 4 Å whose 1s level the defect moves most, up or down. In, Ga and Zn count as bonded to O within 2.65, 2.35 and 2.5 Å, and to H within 2.45, 2.2 and 2.25, and H to O within 1.3. Against PySCF's r²SCAN with all electrons in 11 small molecules, the gradients at In, Ga and Zn were on average 10 to 12% too small with the usual potentials, and 2 to 4% with semicore ones, which free the next s and p shells. With either they were about 4% too small at O, and 3% too large at H. In four cells of amorphous InGaZnO₄, semicore potentials raised In's by 10%, Ga's by 9% and Zn's by 4%. No value here is corrected for that. In five defects' cells with the usual potentials, a cutoff of 600 eV or four k-points moved an element's in r²SCAN by under 1% on average. No larger cell was tried, and no second code has repeated a film. Against seven measured couplings of Zn, Ga and O in crystalline oxides and hydroxides, r²SCAN's median miss was 20%, which misses our bar of 15%, LAK's 20% and HSE06's 18%. r²SCAN's were 20 to 26% too small at three Ga, 43% at the one Zn, and up to 17% too large at three O. With semicore potentials, which we tried afterwards, its median miss was 18%. We found none at In or H, or in a film."], "members": [{"member": "cell 6, site 101, Zn 60 (3 O)", "note": "Its form is shallow in r²SCAN, and may ionise in a larger cell. Its form is of a sort that in HSE06 is almost never as stable as charge +1, except in Ga-rich films with no In.", "r²SCAN": 17.8, "LAK": 17.5, "HSE06": 18.1}, {"member": "cell 6, site 133, from a search of the whole cell, Zn 67 (3 O)", "note": "Its form is shallow in r²SCAN, and may ionise in a larger cell. Its form leaves a lasting rearrangement of the film. Its form is of a sort that in HSE06 is almost never as stable as charge +1, except in Ga-rich films with no In.", "r²SCAN": 23.1, "LAK": 22.5, "HSE06": 23.3}], "agreement": {"margin": 0.2, "all methods": {"on_each_member's_sign": {"agree": 2, "disagree": 0}, "on_each_pair's_order": {"agree": 1, "disagree": 0}}, "LAK against r²SCAN": {"on_each_member's_sign": {"agree": 2, "disagree": 0}, "on_each_pair's_order": {"agree": 1, "disagree": 0}, "mean_difference": -0.45, "mean_absolute_difference_as_percent_of_the_mean_size": 2.2, "mean_absolute_difference_in_changes_between_members_as_percent_of_their_mean_size": 5.7}, "HSE06 against r²SCAN": {"on_each_member's_sign": {"agree": 2, "disagree": 0}, "on_each_pair's_order": {"agree": 1, "disagree": 0}, "mean_difference": 0.25, "mean_absolute_difference_as_percent_of_the_mean_size": 1.2, "mean_absolute_difference_in_changes_between_members_as_percent_of_their_mean_size": 1.9}}}]}